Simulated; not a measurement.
{"material": "Sc in Ru at 600 K", "family": "solutes at the grain boundaries of liners, plugs and other chip metals", "design": {"metal": "Ru", "solute": "Sc", "kelvin": 600}, "subject": "A solute's segregation to high-angle grain boundaries of a metal", "method": "The DFT code: r²SCAN with PAW at 420 eV and Gaussian smearing of 0.2 eV, extrapolated to none, with spin where the host is Co, and a starting spin on solutes that may keep one. One solute lies in a crystal of 96 to 128 atoms, or at one of three high-angle boundaries in a periodic bicrystal of 80 to 112. The learned potential PET-OMat (or PET-MAD, for Ti, and for O and F in Co, Mo and W) picks up to four sites at each, and DFT relaxes them. The boundaries' widths, the harmonic vibrations and the thermal expansion come from such a potential. White and Coghlan's isotherm combines the sites. Each energy is corrected, from DFT's stress, for the strain that the cell would release if the grain could swell or the boundary widen. The boundary's stiffness is the potential's.", "check_against_measurements": {"summary": "No usable free energy of one solute was found measured in any of these metals, so the checks are on others. On fourteen pairs in Cu, Ni, Al, Pt and Nb, the change between two solutes was 0.28 eV off, against 0.46 for predicting no change, and on ten in Fe it was 0.55 against 0.35, mostly since P and S were 1.1 and 0.7 eV too strong, with nearly every large change in the right direction. The measured values were about 0.6 of ours, so the error grows with the strength. Four pairs in hcp metals were checked, which is too few for a verdict. Ca and Y in Mg (−0.37 and −0.25 eV) were near the −0.32 and −0.27 that we derived from single boundaries' profiles (Mouhib 2024, whose own value from the peak is about −0.16, and Robson 2016). Co and Cr in Zr were too strong by 1.2 and 0.5 eV, against tracer diffusion's −0.07 and 0 (Corvalán Moya 2007), and the cause is unchecked. In an as-grown Ru film, which needn't be at equilibrium, one impurity that segregates in our calculation wasn't enriched at the boundaries (Wang and co-workers). Nothing checks the deepest site or the added volume, and the clean boundaries' energies, which the reports print, failed a check against hot metals, by threefold in W and Mo.", "properties": {"free energy of segregation to the boundaries": {"bar": "unchecked", "least_change_taken_as_resolved": "0.7 eV"}}, "failed": {"a clean boundary's energy": "an error in a change of 0.60 in the logarithm, against a bar of 0.30 and 0.50 for predicting no change"}}, "limits": "Three ordered boundaries stand for a polycrystal's. The sites fill independently, so solutes neither attract nor repel one another, beyond their own images 5 to 10 Å away. Whether the solute would dissolve or precipitate isn't tested. A site is set aside if the boundary rebuilds around it and stays so without the solute. In the small cell one grain can slide about 1 Å towards a solute. Such sites are kept, and their number is rough. A solute with no preference comes out near −0.05 eV, since the sites that are counted can make several monolayers. The boundaries in Ti, hcp Co and Au include twins or other boundaries of low energy, since some that are more general rebuild in the potential. r²SCAN in the DFT code gives hcp Co a fault of −75 mJ/m², against a measured 27 (Korner 1983), and magnetises Pd, which is held nonmagnetic here. The causes are unchecked. A solute with spin starts from one state in each cell, and no lower one is sought. In test cells of non-magnetic metals, of which only Cu's had a grain boundary, other starts lowered none by more than 0.13 eV, except Co in Au (0.7 eV). At the twist boundaries of Ti and hcp Co, the k-mesh lacks some of the cell's symmetry along its long axis, which the DFT code may warn of. The effect wasn't measured.", "values": [{"property": "volume that one dissolved atom adds", "value": 4.903, "unit": "Å³"}, {"property": "free energy of segregation to the boundaries", "value": -0.587, "unit": "eV"}, {"property": "segregation energy at the deepest site that was calculated", "value": -0.907, "unit": "eV"}], "free_energy_of_segregation_eV_by_kelvin": {"400": -0.618, "500": -0.601, "600": -0.587, "700": -0.577, "800": -0.57, "900": -0.565}, "report": "Ru is hcp here, with a = 2.704 Å, c = 4.262 Å and a bulk modulus of 339 GPa.\nIn the grain, Sc (in place of one Ru, 12 neighbours at 2.70–2.75 Å and the next at 3.77) changes the volume by +4.90 Å³, or +36% of one Ru atom's. The learned potential PET-OMat relaxed that cell, and r²SCAN relaxed it further.\nThe energy to move one Sc from the grain to each site, without vibrations, so that a negative one attracts it. The learned potential PET-OMat picked and first relaxed these sites, and r²SCAN in the DFT code relaxed them further wherever its forces asked for that. A site's number names a place in that clean boundary, and is the same for every solute in this metal. Its count can take in other sites that are nearly alike.\n  Σ7(21-30) tilt, clean 1.90 J/m² at 0 K:\n    -0.91 eV, counted as 6.6 sites/nm² (in place of one Ru, 0.3 Å from site 2, 10 neighbours at 2.60–2.98 Å and the next at 3.27)\n    -0.24 eV, counted as 6.6 sites/nm² (in place of one Ru, 0.2 Å from site 6, 12 neighbours at 2.58–3.00 Å and the next at 3.62)\n    -0.19 eV, counted as 6.6 sites/nm² (in place of one Ru, 0.2 Å from site 3, 12 neighbours at 2.42–3.37 Å and the next at 3.63)\n  (11-22) twin, clean 0.77 J/m² at 0 K:\n    -0.42 eV, counted as 8.5 sites/nm² (in place of one Ru, 0.1 Å from site 3, with like sites only 2.65 Å apart, 12 neighbours at 2.67–2.80 Å and the next at 3.70)\n    -0.14 eV, counted as 16.9 sites/nm² (in place of one Ru, 0.1 Å from site 1, with like sites only 2.50 Å apart, 11 neighbours at 2.54–2.80 Å and the next at 3.55)\n    -0.07 eV, counted as 16.9 sites/nm² (in place of one Ru, 0.0 Å from site 2, with like sites only 2.65 Å apart, 12 neighbours at 2.68–2.79 Å and the next at 3.71)\n  Σ7(0001) twist, clean 1.19 J/m² at 0 K:\n    -0.71 eV, counted as 2.3 sites/nm² (in place of one Ru, with the grains slid, 12 neighbours at 2.48–3.12 Å and the next at 3.44)\n    -0.70 eV, counted as 2.3 sites/nm² (in place of one Ru, 0.1 Å from site 3, 13 neighbours at 2.48–3.28 Å and the next at 3.71)\n    -0.70 eV, counted as 13.5 sites/nm² (in place of one Ru, with the grains slid, 13 neighbours at 2.49–3.35 Å and the next at 3.75)\nTo the three boundaries together, at 600 K and a quarter of a monolayer, the free energy of segregation is -0.59 eV. It would be -0.69 without the vibrations and thermal expansion, which are the learned potential's, on the structures that it relaxed.", "cells": [{"cell": "clean grain", "k_mesh": [5, 5, 5], "energy_eV": -565507.420461315, "stress_GPa": [[-0.1759, 0.0, -0.0], [0.0, -0.1759, -0.0], [-0.0, -0.0, -0.1115]], "total_site_moment_bohr_magnetons": 0.0, "start_made_by": "the ideal lattice", "start_angstrom": {"symbols": ["Ru", "Ru", "Ru", "Ru", "Ru", "Ru", "Ru", "Ru", "Ru", "Ru", "Ru", "Ru", "Ru", "Ru", "Ru", "Ru", "Ru", "Ru", "Ru", "Ru", "Ru", "Ru", "Ru", "Ru", "Ru", "Ru", "Ru", "Ru", "Ru", "Ru", "Ru", "Ru", "Ru", "Ru", "Ru", "Ru", "Ru", "Ru", "Ru", "Ru", "Ru", "Ru", "Ru", "Ru", "Ru", "Ru", "Ru", "Ru", "Ru", "Ru", "Ru", "Ru", "Ru", "Ru", "Ru", "Ru", "Ru", "Ru", "Ru", "Ru", "Ru", "Ru", "Ru", "Ru", "Ru", "Ru", "Ru", "Ru", "Ru", "Ru", "Ru", "Ru", "Ru", "Ru", "Ru", "Ru", "Ru", "Ru", "Ru", "Ru", "Ru", "Ru", "Ru", "Ru", "Ru", "Ru", "Ru", "Ru", "Ru", "Ru", "Ru", "Ru", "Ru", "Ru", "Ru", "Ru"], "cell": [[10.8148, 0.0, 0.0], [-5.4074, 9.365892, 0.0], [0.0, 0.0, 12.7848]], "positions": [[0.0, 0.0, 0.0], [0.0, 1.560982, 2.1308], [0.0, 0.0, 4.2616], [0.0, 1.560982, 6.3924], [0.0, 0.0, 8.5232], [0.0, 1.560982, 10.654], [-1.35185, 2.341473, 0.0], [-1.35185, 3.902455, 2.1308], [-1.35185, 2.341473, 4.2616], [-1.35185, 3.902455, 6.3924], [-1.35185, 2.341473, 8.5232], [-1.35185, 3.902455, 10.654], [-2.7037, 4.682946, 0.0], [-2.7037, 6.243928, 2.1308], [-2.7037, 4.682946, 4.2616], [-2.7037, 6.243928, 6.3924], [-2.7037, 4.682946, 8.5232], [-2.7037, 6.243928, 10.654], [-4.05555, 7.024419, 0.0], [-4.05555, 8.585401, 2.1308], [-4.05555, 7.024419, 4.2616], [-4.05555, 8.585401, 6.3924], [-4.05555, 7.024419, 8.5232], [-4.05555, 8.585401, 10.654], [2.7037, 0.0, 0.0], [2.7037, 1.560982, 2.1308], [2.7037, 0.0, 4.2616], [2.7037, 1.560982, 6.3924], [2.7037, 0.0, 8.5232], [2.7037, 1.560982, 10.654], [1.35185, 2.341473, 0.0], [1.35185, 3.902455, 2.1308], [1.35185, 2.341473, 4.2616], [1.35185, 3.902455, 6.3924], [1.35185, 2.341473, 8.5232], [1.35185, 3.902455, 10.654], [0.0, 4.682946, 0.0], [0.0, 6.243928, 2.1308], [0.0, 4.682946, 4.2616], [0.0, 6.243928, 6.3924], [0.0, 4.682946, 8.5232], [0.0, 6.243928, 10.654], [-1.35185, 7.024419, 0.0], [-1.35185, 8.585401, 2.1308], [-1.35185, 7.024419, 4.2616], [-1.35185, 8.585401, 6.3924], [-1.35185, 7.024419, 8.5232], [-1.35185, 8.585401, 10.654], [5.4074, 0.0, 0.0], [5.4074, 1.560982, 2.1308], [5.4074, 0.0, 4.2616], [5.4074, 1.560982, 6.3924], [5.4074, 0.0, 8.5232], [5.4074, 1.560982, 10.654], [4.05555, 2.341473, 0.0], [4.05555, 3.902455, 2.1308], [4.05555, 2.341473, 4.2616], [4.05555, 3.902455, 6.3924], [4.05555, 2.341473, 8.5232], [4.05555, 3.902455, 10.654], [2.7037, 4.682946, 0.0], [2.7037, 6.243928, 2.1308], [2.7037, 4.682946, 4.2616], [2.7037, 6.243928, 6.3924], [2.7037, 4.682946, 8.5232], [2.7037, 6.243928, 10.654], [1.35185, 7.024419, 0.0], [1.35185, 8.585401, 2.1308], [1.35185, 7.024419, 4.2616], [1.35185, 8.585401, 6.3924], [1.35185, 7.024419, 8.5232], [1.35185, 8.585401, 10.654], [8.1111, 0.0, 0.0], [8.1111, 1.560982, 2.1308], [8.1111, 0.0, 4.2616], [8.1111, 1.560982, 6.3924], [8.1111, 0.0, 8.5232], [8.1111, 1.560982, 10.654], [6.75925, 2.341473, 0.0], [6.75925, 3.902455, 2.1308], [6.75925, 2.341473, 4.2616], [6.75925, 3.902455, 6.3924], [6.75925, 2.341473, 8.5232], [6.75925, 3.902455, 10.654], [5.4074, 4.682946, 0.0], [5.4074, 6.243928, 2.1308], [5.4074, 4.682946, 4.2616], [5.4074, 6.243928, 6.3924], [5.4074, 4.682946, 8.5232], [5.4074, 6.243928, 10.654], [4.05555, 7.024419, 0.0], [4.05555, 8.585401, 2.1308], [4.05555, 7.024419, 4.2616], [4.05555, 8.585401, 6.3924], [4.05555, 7.024419, 8.5232], [4.05555, 8.585401, 10.654]]}, "relaxed_by_dft_angstrom": {"symbols": ["Ru", "Ru", "Ru", "Ru", "Ru", "Ru", "Ru", "Ru", "Ru", "Ru", "Ru", "Ru", "Ru", "Ru", "Ru", "Ru", "Ru", "Ru", "Ru", "Ru", "Ru", "Ru", "Ru", "Ru", "Ru", "Ru", "Ru", "Ru", "Ru", "Ru", "Ru", "Ru", "Ru", "Ru", "Ru", "Ru", "Ru", "Ru", "Ru", "Ru", "Ru", "Ru", "Ru", "Ru", "Ru", "Ru", "Ru", "Ru", "Ru", "Ru", "Ru", "Ru", "Ru", "Ru", "Ru", "Ru", "Ru", "Ru", "Ru", "Ru", "Ru", "Ru", "Ru", "Ru", "Ru", "Ru", "Ru", "Ru", "Ru", "Ru", "Ru", "Ru", "Ru", "Ru", "Ru", "Ru", "Ru", "Ru", "Ru", "Ru", "Ru", "Ru", "Ru", "Ru", "Ru", "Ru", "Ru", "Ru", "Ru", "Ru", "Ru", "Ru", "Ru", "Ru", "Ru", "Ru"], "cell": [[10.8148, 0.0, 0.0], [-5.4074, 9.365892, 0.0], [0.0, 0.0, 12.7848]], "positions": [[-0.0, -0.0, -0.0], [0.0, 1.560982, 2.1308], [-0.0, -0.0, 4.2616], [0.0, 1.560982, 6.3924], [-0.0, -0.0, 8.5232], [0.0, 1.560982, 10.654], [-1.35185, 2.341473, -0.0], [-1.35185, 3.902455, 2.1308], [-1.35185, 2.341473, 4.2616], [-1.35185, 3.902455, 6.3924], [-1.35185, 2.341473, 8.5232], [-1.35185, 3.902455, 10.654], [-2.7037, 4.682946, -0.0], [-2.7037, 6.243928, 2.1308], [-2.7037, 4.682946, 4.2616], [-2.7037, 6.243928, 6.3924], [-2.7037, 4.682946, 8.5232], [-2.7037, 6.243928, 10.654], [-4.05555, 7.024419, -0.0], [-4.05555, 8.585401, 2.1308], [-4.05555, 7.024419, 4.2616], [-4.05555, 8.585401, 6.3924], [-4.05555, 7.024419, 8.5232], [-4.05555, 8.585401, 10.654], [2.7037, -0.0, -0.0], [2.7037, 1.560982, 2.1308], [2.7037, -0.0, 4.2616], [2.7037, 1.560982, 6.3924], [2.7037, -0.0, 8.5232], [2.7037, 1.560982, 10.654], [1.35185, 2.341473, -0.0], [1.35185, 3.902455, 2.1308], [1.35185, 2.341473, 4.2616], [1.35185, 3.902455, 6.3924], [1.35185, 2.341473, 8.5232], [1.35185, 3.902455, 10.654], [-0.0, 4.682946, -0.0], [0.0, 6.243928, 2.1308], [-0.0, 4.682946, 4.2616], [0.0, 6.243928, 6.3924], [-0.0, 4.682946, 8.5232], [0.0, 6.243928, 10.654], [-1.35185, 7.024419, -0.0], [-1.35185, 8.585401, 2.1308], [-1.35185, 7.024419, 4.2616], [-1.35185, 8.585401, 6.3924], [-1.35185, 7.024419, 8.5232], [-1.35185, 8.585401, 10.654], [5.4074, -0.0, -0.0], [5.4074, 1.560982, 2.1308], [5.4074, -0.0, 4.2616], [5.4074, 1.560982, 6.3924], [5.4074, -0.0, 8.5232], [5.4074, 1.560982, 10.654], [4.05555, 2.341473, -0.0], [4.05555, 3.902455, 2.1308], [4.05555, 2.341473, 4.2616], [4.05555, 3.902455, 6.3924], [4.05555, 2.341473, 8.5232], [4.05555, 3.902455, 10.654], [2.7037, 4.682946, -0.0], [2.7037, 6.243928, 2.1308], [2.7037, 4.682946, 4.2616], [2.7037, 6.243928, 6.3924], [2.7037, 4.682946, 8.5232], [2.7037, 6.243928, 10.654], [1.35185, 7.024419, -0.0], [1.35185, 8.585401, 2.1308], [1.35185, 7.024419, 4.2616], [1.35185, 8.585401, 6.3924], [1.35185, 7.024419, 8.5232], [1.35185, 8.585401, 10.654], [8.1111, -0.0, -0.0], [8.1111, 1.560982, 2.1308], [8.1111, -0.0, 4.2616], [8.1111, 1.560982, 6.3924], [8.1111, -0.0, 8.5232], [8.1111, 1.560982, 10.654], [6.75925, 2.341473, -0.0], [6.75925, 3.902455, 2.1308], [6.75925, 2.341473, 4.2616], [6.75925, 3.902455, 6.3924], [6.75925, 2.341473, 8.5232], [6.75925, 3.902455, 10.654], [5.4074, 4.682946, -0.0], [5.4074, 6.243928, 2.1308], [5.4074, 4.682946, 4.2616], [5.4074, 6.243928, 6.3924], [5.4074, 4.682946, 8.5232], [5.4074, 6.243928, 10.654], [4.05555, 7.024419, -0.0], [4.05555, 8.585401, 2.1308], [4.05555, 7.024419, 4.2616], [4.05555, 8.585401, 6.3924], [4.05555, 7.024419, 8.5232], [4.05555, 8.585401, 10.654]]}}, {"cell": "grain with one Sc", "site": "in place of one Ru, 12 neighbours at 2.70–2.75 Å and the next at 3.77", "energy_from_the_grain_eV": 0.0, "k_mesh": [5, 5, 5], "energy_eV": -561757.6615412846, "stress_GPa": [[-1.2878, -0.0, -0.0], [-0.0, -1.2878, -0.0], [-0.0, -0.0, -1.7368]], "total_site_moment_bohr_magnetons": 0.0, "start_made_by": "relaxation in the learned potential PET-OMat", "start_angstrom": {"symbols": ["Sc", "Ru", "Ru", "Ru", "Ru", "Ru", "Ru", "Ru", "Ru", "Ru", "Ru", "Ru", "Ru", "Ru", "Ru", "Ru", "Ru", "Ru", "Ru", "Ru", "Ru", "Ru", "Ru", "Ru", "Ru", "Ru", "Ru", "Ru", "Ru", "Ru", "Ru", "Ru", "Ru", "Ru", "Ru", "Ru", "Ru", "Ru", "Ru", "Ru", "Ru", "Ru", "Ru", "Ru", "Ru", "Ru", "Ru", "Ru", "Ru", "Ru", "Ru", "Ru", "Ru", "Ru", "Ru", "Ru", "Ru", "Ru", "Ru", "Ru", "Ru", "Ru", "Ru", "Ru", "Ru", "Ru", "Ru", "Ru", "Ru", "Ru", "Ru", "Ru", "Ru", "Ru", "Ru", "Ru", "Ru", "Ru", "Ru", "Ru", "Ru", "Ru", "Ru", "Ru", "Ru", "Ru", "Ru", "Ru", "Ru", "Ru", "Ru", "Ru", "Ru", "Ru", "Ru", "Ru"], "cell": [[10.8148, 0.0, 0.0], [-5.4074, 9.365892, 0.0], [0.0, 0.0, 12.7848]], "positions": [[0.000944, 0.003897, 0.004883], [0.000944, 1.595902, 2.187661], [0.000944, 0.003897, 4.254515], [0.000944, 1.560864, 6.397283], [0.000944, 0.003897, 8.540051], [0.000944, 1.595902, 10.606905], [-1.383537, 2.388082, 0.004883], [-1.351815, 3.909412, 2.146279], [-1.360067, 2.348884, 4.281348], [-1.351144, 3.9106, 6.397283], [-1.360067, 2.348884, 8.513218], [-1.351815, 3.909412, 10.648287], [-2.69641, 4.690506, 0.004883], [-2.700559, 6.245507, 2.146279], [-2.704264, 4.685972, 4.269142], [-2.699195, 6.245494, 6.397283], [-2.704264, 4.685972, 8.525424], [-2.700559, 6.245507, 10.648287], [-4.033932, 6.9787, 0.004883], [-4.027739, 8.573786, 2.187661], [-4.056143, 7.018624, 4.281348], [-4.058082, 8.591305, 6.397283], [-4.056143, 7.018624, 8.513218], [-4.027739, 8.573786, 10.606905], [2.75795, 0.0108, 0.004883], [2.695969, 1.55987, 2.131708], [2.712268, 0.010074, 4.281348], [2.705608, 1.565435, 6.397283], [2.712268, 0.010074, 8.513218], [2.695969, 1.55987, 10.662858], [1.385426, 2.388082, 0.004883], [1.353703, 3.909412, 2.146279], [1.361956, 2.348884, 4.281348], [1.353032, 3.9106, 6.397283], [1.361956, 2.348884, 8.513218], [1.353703, 3.909412, 10.648287], [0.000944, 4.680551, 0.004883], [0.000944, 6.247825, 2.135022], [0.000944, 4.689068, 4.26815], [0.000944, 6.247825, 6.397283], [0.000944, 4.689068, 8.526416], [0.000944, 6.247825, 10.659544], [-1.356354, 7.031461, 0.004883], [-1.347801, 8.588554, 2.146279], [-1.348978, 7.027203, 4.26815], [-1.347107, 8.587379, 6.397283], [-1.348978, 7.027203, 8.526416], [-1.347801, 8.588554, 10.648287], [5.408344, -0.003431, 0.004883], [5.408344, 1.564289, 2.136659], [5.408344, 0.005638, 4.269142], [5.408344, 1.567461, 6.397283], [5.408344, 0.005638, 8.525424], [5.408344, 1.564289, 10.657907], [4.055364, 2.344717, 0.004883], [4.055984, 3.906646, 2.136659], [4.055219, 2.344634, 4.264417], [4.058731, 3.90506, 6.397283], [4.055219, 2.344634, 8.530149], [4.055984, 3.906646, 10.657907], [2.698298, 4.690506, 0.004883], [2.702448, 6.245507, 2.146279], [2.706153, 4.685972, 4.269142], [2.701084, 6.245494, 6.397283], [2.706153, 4.685972, 8.525424], [2.702448, 6.245507, 10.648287], [1.358243, 7.031461, 0.004883], [1.349689, 8.588554, 2.146279], [1.350867, 7.027203, 4.26815], [1.348995, 8.587379, 6.397283], [1.350867, 7.027203, 8.526416], [1.349689, 8.588554, 10.648287], [8.058738, 0.0108, 0.004883], [8.12072, 1.55987, 2.131708], [8.10442, 0.010074, 4.281348], [8.11108, 1.565435, 6.397283], [8.10442, 0.010074, 8.513218], [8.12072, 1.55987, 10.662858], [6.761324, 2.344717, 0.004883], [6.760704, 3.906646, 2.136659], [6.761469, 2.344634, 4.264417], [6.757957, 3.90506, 6.397283], [6.761469, 2.344634, 8.530149], [6.760704, 3.906646, 10.657907], [5.408344, 4.688147, 0.004883], [5.408344, 6.257842, 2.131708], [5.408344, 4.688314, 4.264417], [5.408344, 6.246712, 6.397283], [5.408344, 4.688314, 8.530149], [5.408344, 6.257842, 10.662858], [4.03582, 6.9787, 0.004883], [4.029627, 8.573786, 2.187661], [4.058032, 7.018624, 4.281348], [4.059971, 8.591305, 6.397283], [4.058032, 7.018624, 8.513218], [4.029627, 8.573786, 10.606905]]}, "relaxed_by_dft_angstrom": {"symbols": ["Sc", "Ru", "Ru", "Ru", "Ru", "Ru", "Ru", "Ru", "Ru", "Ru", "Ru", "Ru", "Ru", "Ru", "Ru", "Ru", "Ru", "Ru", "Ru", "Ru", "Ru", "Ru", "Ru", "Ru", "Ru", "Ru", "Ru", "Ru", "Ru", "Ru", "Ru", "Ru", "Ru", "Ru", "Ru", "Ru", "Ru", "Ru", "Ru", "Ru", "Ru", "Ru", "Ru", "Ru", "Ru", "Ru", "Ru", "Ru", "Ru", "Ru", "Ru", "Ru", "Ru", "Ru", "Ru", "Ru", "Ru", "Ru", "Ru", "Ru", "Ru", "Ru", "Ru", "Ru", "Ru", "Ru", "Ru", "Ru", "Ru", "Ru", "Ru", "Ru", "Ru", "Ru", "Ru", "Ru", "Ru", "Ru", "Ru", "Ru", "Ru", "Ru", "Ru", "Ru", "Ru", "Ru", "Ru", "Ru", "Ru", "Ru", "Ru", "Ru", "Ru", "Ru", "Ru", "Ru"], "cell": [[10.8148, 0.0, 0.0], [-5.4074, 9.365892, 0.0], [0.0, 0.0, 12.7848]], "positions": [[0.000944, 0.003897, 0.004883], [0.000944, 1.594892, 2.188855], [0.000944, 0.003897, 4.258548], [0.000944, 1.56497, 6.397283], [0.000944, 0.003897, 8.536018], [0.000944, 1.594892, 10.605711], [-1.381537, 2.385821, 0.004883], [-1.35203, 3.906523, 2.145923], [-1.36288, 2.349035, 4.280099], [-1.351619, 3.911468, 6.397283], [-1.36288, 2.349035, 8.514467], [-1.35203, 3.906523, 10.648643], [-2.695897, 4.690802, 0.004883], [-2.703169, 6.246765, 2.145923], [-2.704941, 4.685581, 4.270157], [-2.698682, 6.244649, 6.397283], [-2.704941, 4.685581, 8.524409], [-2.703169, 6.246765, 10.648643], [-4.034889, 6.981562, 0.004883], [-4.028614, 8.574291, 2.188855], [-4.057419, 7.016113, 4.280099], [-4.054527, 8.589252, 6.397283], [-4.057419, 7.016113, 8.514467], [-4.028614, 8.574291, 10.605711], [2.754992, 0.010198, 0.004883], [2.694665, 1.559117, 2.131303], [2.713805, 0.012434, 4.280099], [2.705245, 1.565226, 6.397283], [2.713805, 0.012434, 8.514467], [2.694665, 1.559117, 10.663263], [1.383425, 2.385821, 0.004883], [1.353918, 3.906523, 2.145923], [1.364768, 2.349035, 4.280099], [1.353507, 3.911468, 6.397283], [1.364768, 2.349035, 8.514467], [1.353918, 3.906523, 10.648643], [0.000944, 4.678086, 0.004883], [0.000944, 6.247825, 2.136603], [0.000944, 4.688454, 4.266676], [0.000944, 6.247825, 6.397283], [0.000944, 4.688454, 8.52789], [0.000944, 6.247825, 10.657963], [-1.358489, 7.032694, 0.004883], [-1.350195, 8.590185, 2.145923], [-1.34951, 7.02751, 4.266676], [-1.346119, 8.587357, 6.397283], [-1.34951, 7.02751, 8.52789], [-1.350195, 8.590185, 10.648643], [5.408344, -0.004023, 0.004883], [5.408344, 1.564644, 2.136629], [5.408344, 0.00642, 4.270157], [5.408344, 1.566547, 6.397283], [5.408344, 0.00642, 8.524409], [5.408344, 1.564644, 10.657937], [4.050041, 2.341644, 0.004883], [4.056291, 3.906469, 2.136629], [4.054773, 2.344376, 4.26381], [4.057939, 3.905517, 6.397283], [4.054773, 2.344376, 8.530756], [4.056291, 3.906469, 10.657937], [2.697786, 4.690802, 0.004883], [2.705058, 6.246765, 2.145923], [2.706829, 4.685581, 4.270157], [2.70057, 6.244649, 6.397283], [2.706829, 4.685581, 8.524409], [2.705058, 6.246765, 10.648643], [1.360378, 7.032694, 0.004883], [1.352084, 8.590185, 2.145923], [1.351399, 7.02751, 4.266676], [1.348007, 8.587357, 6.397283], [1.351399, 7.02751, 8.52789], [1.352084, 8.590185, 10.648643], [8.061696, 0.010198, 0.004883], [8.122023, 1.559117, 2.131303], [8.102883, 0.012434, 4.280099], [8.111443, 1.565226, 6.397283], [8.102883, 0.012434, 8.514467], [8.122023, 1.559117, 10.663263], [6.766648, 2.341644, 0.004883], [6.760398, 3.906469, 2.136629], [6.761915, 2.344376, 4.26381], [6.758749, 3.905517, 6.397283], [6.761915, 2.344376, 8.530756], [6.760398, 3.906469, 10.657937], [5.408344, 4.694295, 0.004883], [5.408344, 6.259347, 2.131303], [5.408344, 4.68883, 4.26381], [5.408344, 6.247131, 6.397283], [5.408344, 4.68883, 8.530756], [5.408344, 6.259347, 10.663263], [4.036777, 6.981562, 0.004883], [4.030502, 8.574291, 2.188855], [4.059307, 7.016113, 4.280099], [4.056415, 8.589252, 6.397283], [4.059307, 7.016113, 8.514467], [4.030502, 8.574291, 10.605711]]}}, {"cell": "clean Σ7(21-30) tilt boundary", "k_mesh": [4, 5, 2], "energy_eV": -518367.3519199305, "stress_GPa": [[-1.9468, 0.0, -0.1943], [0.0, -1.3993, 0.0], [-0.1943, 0.0, 0.2941]], "total_site_moment_bohr_magnetons": 0.0, "start_made_by": "relaxation in the learned potential PET-OMat", "start_angstrom": {"symbols": ["Ru", "Ru", "Ru", "Ru", "Ru", "Ru", "Ru", "Ru", "Ru", "Ru", "Ru", "Ru", "Ru", "Ru", "Ru", "Ru", "Ru", "Ru", "Ru", "Ru", "Ru", "Ru", "Ru", "Ru", "Ru", "Ru", "Ru", "Ru", "Ru", "Ru", "Ru", "Ru", "Ru", "Ru", "Ru", "Ru", "Ru", "Ru", "Ru", "Ru", "Ru", "Ru", "Ru", "Ru", "Ru", "Ru", "Ru", "Ru", "Ru", "Ru", "Ru", "Ru", "Ru", "Ru", "Ru", "Ru", "Ru", "Ru", "Ru", "Ru", "Ru", "Ru", "Ru", "Ru", "Ru", "Ru", "Ru", "Ru", "Ru", "Ru", "Ru", "Ru", "Ru", "Ru", "Ru", "Ru", "Ru", "Ru", "Ru", "Ru", "Ru", "Ru", "Ru", "Ru", "Ru", "Ru", "Ru", "Ru"], "cell": [[8.5232, 0.0, 0.0], [0.0, 7.153318, 0.0], [1.70464, 0.0, 19.963102]], "positions": [[2.776011, 2.467743, 15.39918], [4.81435, 0.773659, 15.719902], [2.808859, 4.809463, 16.422258], [4.910156, 3.308868, 16.615351], [2.728512, 0.270566, 17.133561], [4.891483, 5.930057, 17.470215], [2.756211, 2.788362, 18.078582], [4.881137, 1.284975, 18.338855], [2.767071, 5.379304, 18.95498], [4.892705, 3.832356, 19.229319], [2.755168, 0.773532, 19.828741], [3.191268, 6.391709, 0.158224], [1.053731, 3.332886, 0.757645], [3.179365, 1.785938, 1.031984], [1.065299, 5.880266, 1.648109], [3.190225, 4.376879, 1.908382], [1.054953, 1.235184, 2.516749], [3.217925, 6.894676, 2.853404], [1.03628, 3.856374, 3.371614], [3.137577, 2.355778, 3.564706], [1.132086, 6.391582, 4.267062], [3.170425, 4.697498, 4.587784], [1.891945, 6.044402, 14.569336], [4.115206, 4.350318, 14.248614], [1.859097, 1.232805, 13.546257], [4.0194, 6.885527, 13.353165], [1.939445, 3.847225, 12.834955], [4.038073, 2.353398, 12.4983], [1.911745, 6.365021, 11.889934], [4.048419, 4.861634, 11.62966], [1.900885, 1.802645, 11.013536], [4.036851, 0.255697, 10.739197], [1.912788, 4.350191, 10.139775], [4.033648, 2.81505, 9.847189], [1.909585, 6.909545, 9.247768], [4.045551, 5.362597, 8.973429], [1.898017, 2.303607, 8.357304], [4.034691, 0.800221, 8.097031], [1.908363, 4.811843, 7.488664], [4.006992, 3.318017, 7.15201], [1.927036, 0.279715, 6.6338], [4.087339, 5.932437, 6.440707], [1.83123, 2.814923, 5.738351], [4.054491, 1.120839, 5.417629], [7.037611, 2.467743, 15.39918], [9.07595, 0.773659, 15.719902], [7.070459, 4.809463, 16.422258], [9.171756, 3.308868, 16.615351], [6.990112, 0.270566, 17.133561], [9.153083, 5.930057, 17.470215], [7.017811, 2.788362, 18.078582], [9.142737, 1.284975, 18.338855], [7.028671, 5.379304, 18.95498], [9.154305, 3.832356, 19.229319], [7.016768, 0.773532, 19.828741], [7.452868, 6.391709, 0.158224], [5.315331, 3.332886, 0.757645], [7.440965, 1.785938, 1.031984], [5.326899, 5.880266, 1.648109], [7.451825, 4.376879, 1.908382], [5.316553, 1.235184, 2.516749], [7.479525, 6.894676, 2.853404], [5.29788, 3.856374, 3.371614], [7.399177, 2.355778, 3.564706], [5.393686, 6.391582, 4.267062], [7.432025, 4.697498, 4.587784], [6.153545, 6.044402, 14.569336], [8.376806, 4.350318, 14.248614], [6.120697, 1.232805, 13.546257], [8.281, 6.885527, 13.353165], [6.201045, 3.847225, 12.834955], [8.299673, 2.353398, 12.4983], [6.173345, 6.365021, 11.889934], [8.310019, 4.861634, 11.62966], [6.162485, 1.802645, 11.013536], [8.298451, 0.255697, 10.739197], [6.174388, 4.350191, 10.139775], [8.295248, 2.81505, 9.847189], [6.171185, 6.909545, 9.247768], [8.307151, 5.362597, 8.973429], [6.159617, 2.303607, 8.357304], [8.296291, 0.800221, 8.097031], [6.169963, 4.811843, 7.488664], [8.268592, 3.318017, 7.15201], [6.188636, 0.279715, 6.6338], [8.348939, 5.932437, 6.440707], [6.09283, 2.814923, 5.738351], [8.316091, 1.120839, 5.417629]]}, "relaxed_by_dft_angstrom": {"symbols": ["Ru", "Ru", "Ru", "Ru", "Ru", "Ru", "Ru", "Ru", "Ru", "Ru", "Ru", "Ru", "Ru", "Ru", "Ru", "Ru", "Ru", "Ru", "Ru", "Ru", "Ru", "Ru", "Ru", "Ru", "Ru", "Ru", "Ru", "Ru", "Ru", "Ru", "Ru", "Ru", "Ru", "Ru", "Ru", "Ru", "Ru", "Ru", "Ru", "Ru", "Ru", "Ru", "Ru", "Ru", "Ru", "Ru", "Ru", "Ru", "Ru", "Ru", "Ru", "Ru", "Ru", "Ru", "Ru", "Ru", "Ru", "Ru", "Ru", "Ru", "Ru", "Ru", "Ru", "Ru", "Ru", "Ru", "Ru", "Ru", "Ru", "Ru", "Ru", "Ru", "Ru", "Ru", "Ru", "Ru", "Ru", "Ru", "Ru", "Ru", "Ru", "Ru", "Ru", "Ru", "Ru", "Ru", "Ru", "Ru"], "cell": [[8.5232, 0.0, 0.0], [0.0, 7.153318, 0.0], [1.70464, 0.0, 19.963102]], "positions": [[2.792939, 2.470579, 15.385663], [4.820038, 0.774963, 15.722525], [2.79721, 4.809615, 16.422747], [4.915034, 3.316141, 16.624051], [2.727698, 0.266132, 17.116726], [4.895806, 5.927528, 17.459346], [2.752251, 2.7919, 18.072593], [4.882865, 1.288611, 18.333454], [2.772863, 5.387952, 18.953972], [4.893718, 3.840813, 19.221853], [2.755332, 0.76991, 19.826138], [3.191104, 6.395331, 0.160826], [1.052719, 3.324428, 0.765111], [3.173573, 1.777289, 1.032992], [1.063571, 5.87663, 1.65351], [3.194185, 4.373341, 1.914371], [1.05063, 1.237713, 2.527618], [3.218738, 6.89911, 2.870238], [1.031402, 3.849101, 3.362913], [3.149226, 2.355627, 3.564217], [1.126398, 6.390279, 4.264439], [3.153497, 4.694662, 4.601301], [1.875017, 6.047238, 14.582852], [4.109518, 4.351622, 14.24599], [1.870746, 1.232956, 13.545768], [4.014522, 6.8928, 13.344464], [1.940258, 3.842791, 12.851789], [4.03375, 2.350869, 12.509169], [1.915705, 6.368559, 11.895922], [4.046691, 4.86527, 11.635061], [1.895093, 1.811293, 11.014543], [4.035839, 0.264154, 10.746662], [1.912624, 4.346569, 10.142377], [4.033812, 2.818672, 9.844587], [1.910598, 6.901087, 9.240302], [4.051343, 5.353948, 8.972421], [1.899745, 2.299971, 8.351903], [4.030731, 0.796682, 8.091042], [1.912686, 4.814372, 7.477795], [4.006178, 3.322451, 7.135175], [1.931914, 0.272442, 6.6425], [4.07569, 5.932286, 6.441196], [1.836918, 2.81362, 5.740974], [4.071419, 1.118003, 5.404112], [7.054539, 2.470579, 15.385663], [9.081638, 0.774963, 15.722525], [7.05881, 4.809615, 16.422747], [9.176634, 3.316141, 16.624051], [6.989298, 0.266132, 17.116726], [9.157406, 5.927528, 17.459346], [7.013851, 2.7919, 18.072593], [9.144465, 1.288611, 18.333454], [7.034463, 5.387952, 18.953972], [9.155318, 3.840813, 19.221853], [7.016932, 0.76991, 19.826138], [7.452704, 6.395331, 0.160826], [5.314319, 3.324428, 0.765111], [7.435173, 1.777289, 1.032992], [5.325171, 5.87663, 1.65351], [7.455785, 4.373341, 1.914371], [5.31223, 1.237713, 2.527618], [7.480338, 6.89911, 2.870238], [5.293002, 3.849101, 3.362913], [7.410826, 2.355627, 3.564217], [5.387998, 6.390279, 4.264439], [7.415097, 4.694662, 4.601301], [6.136617, 6.047238, 14.582852], [8.371118, 4.351622, 14.24599], [6.132346, 1.232956, 13.545768], [8.276122, 6.8928, 13.344464], [6.201858, 3.842791, 12.851789], [8.29535, 2.350869, 12.509169], [6.177305, 6.368559, 11.895922], [8.308291, 4.86527, 11.635061], [6.156693, 1.811293, 11.014543], [8.297439, 0.264154, 10.746662], [6.174224, 4.346569, 10.142377], [8.295412, 2.818672, 9.844587], [6.172198, 6.901087, 9.240302], [8.312943, 5.353948, 8.972421], [6.161345, 2.299971, 8.351903], [8.292331, 0.796682, 8.091042], [6.174286, 4.814372, 7.477795], [8.267778, 3.322451, 7.135175], [6.193514, 0.272442, 6.6425], [8.33729, 5.932286, 6.441196], [6.098518, 2.81362, 5.740974], [8.333019, 1.118003, 5.404112]]}}, {"cell": "Σ7(21-30) tilt boundary with one Sc", "site": "in place of one Ru, 0.3 Å from site 2, 10 neighbours at 2.60–2.98 Å and the next at 3.27", "energy_from_the_grain_eV": -0.907, "k_mesh": [4, 5, 2], "energy_eV": -514618.48562305816, "stress_GPa": [[-3.0281, -0.2752, 0.7204], [-0.2752, -2.2924, 0.7084], [0.7204, 0.7084, -1.5835]], "total_site_moment_bohr_magnetons": 0.0, "start_made_by": "relaxation in the learned potential PET-OMat", "start_angstrom": {"symbols": ["Ru", "Ru", "Ru", "Ru", "Ru", "Ru", "Ru", "Ru", "Ru", "Ru", "Ru", "Ru", "Ru", "Ru", "Ru", "Ru", "Ru", "Ru", "Ru", "Ru", "Ru", "Ru", "Ru", "Ru", "Ru", "Ru", "Ru", "Ru", "Ru", "Ru", "Ru", "Ru", "Ru", "Ru", "Ru", "Ru", "Ru", "Ru", "Ru", "Ru", "Ru", "Ru", "Sc", "Ru", "Ru", "Ru", "Ru", "Ru", "Ru", "Ru", "Ru", "Ru", "Ru", "Ru", "Ru", "Ru", "Ru", "Ru", "Ru", "Ru", "Ru", "Ru", "Ru", "Ru", "Ru", "Ru", "Ru", "Ru", "Ru", "Ru", "Ru", "Ru", "Ru", "Ru", "Ru", "Ru", "Ru", "Ru", "Ru", "Ru", "Ru", "Ru", "Ru", "Ru", "Ru", "Ru", "Ru", "Ru"], "cell": [[8.5232, 0.0, 0.0], [0.0, 7.153318, 0.0], [1.70464, 0.0, 19.963102]], "positions": [[2.818174, 2.48494, 15.375935], [4.841762, 0.80595, 15.730717], [2.838926, 4.835142, 16.423797], [4.949528, 3.346253, 16.614631], [2.762946, 0.298403, 17.11914], [4.937805, 5.962033, 17.451517], [2.793115, 2.827358, 18.054218], [4.927591, 1.329584, 18.329175], [2.819635, 5.430152, 18.942821], [4.944549, 3.879075, 19.204422], [2.806648, 0.81382, 19.815816], [3.243856, 6.444622, 0.147986], [1.10737, 3.368176, 0.725974], [3.231628, 1.825242, 1.02861], [1.116517, 5.947345, 1.616795], [3.254274, 4.426314, 1.871416], [1.125108, 1.296016, 2.528262], [3.266793, 6.945379, 2.870953], [1.087842, 3.937596, 3.248558], [3.281075, 2.405949, 3.569279], [1.146089, 6.445163, 4.26655], [3.198254, 4.793164, 4.551363], [1.839383, 6.032989, 14.607828], [4.098035, 4.352873, 14.244233], [1.85189, 1.210329, 13.55779], [3.982608, 6.877523, 13.367998], [1.91326, 3.816474, 12.877847], [4.00114, 2.326327, 12.535226], [1.880178, 6.341913, 11.925735], [4.009711, 4.838275, 11.657592], [1.85518, 1.784951, 11.02884], [3.995201, 0.234195, 10.773937], [1.872205, 4.310767, 10.171551], [3.992034, 2.787116, 9.866466], [1.861545, 6.852426, 9.278815], [4.013204, 5.320987, 9.01461], [1.854556, 2.251888, 8.392126], [3.965796, 0.759877, 8.109083], [1.884634, 4.811823, 7.544518], [3.96448, 3.279705, 7.145852], [1.868206, 0.195186, 6.67361], [4.04713, 5.864943, 6.465565], [1.570171, 2.735101, 5.566145], [4.022326, 1.070209, 5.40262], [7.078823, 2.483558, 15.379015], [9.103902, 0.805674, 15.72968], [7.099521, 4.834162, 16.426783], [9.210199, 3.346148, 16.612909], [7.025141, 0.29648, 17.11956], [9.19839, 5.96158, 17.450589], [7.055409, 2.825219, 18.060181], [9.187498, 1.330057, 18.328271], [7.080196, 5.427621, 18.946877], [9.201069, 3.878226, 19.203765], [7.068371, 0.813405, 19.821214], [7.499271, 6.443201, 0.145042], [5.369486, 3.362014, 0.74975], [7.494581, 1.82279, 1.03401], [5.378814, 5.92942, 1.640735], [7.496995, 4.426919, 1.86523], [5.392342, 1.274379, 2.520357], [7.530852, 6.939184, 2.857171], [5.362075, 3.901936, 3.345376], [7.514813, 2.404774, 3.58064], [5.432275, 6.433371, 4.275827], [7.478929, 4.721052, 4.560587], [6.099864, 6.032914, 14.610097], [8.35734, 4.352717, 14.246055], [6.111257, 1.210891, 13.561041], [8.244526, 6.876723, 13.370357], [6.174584, 3.813845, 12.875371], [8.2649, 2.324791, 12.541218], [6.141916, 6.339604, 11.928475], [8.272538, 4.836346, 11.659068], [6.114775, 1.781864, 11.039149], [8.255832, 0.234488, 10.779861], [6.129441, 4.309669, 10.176333], [8.249285, 2.777339, 9.874093], [6.123029, 6.867405, 9.280509], [8.25987, 5.313581, 9.016811], [6.092511, 2.241179, 8.383632], [8.250687, 0.751919, 8.119525], [6.115173, 4.777834, 7.524614], [8.165521, 3.270585, 7.219698], [6.115536, 0.206763, 6.715818], [8.304297, 5.827564, 6.485808], [6.073518, 2.812116, 5.733825], [8.131192, 0.978498, 5.444778]]}, "relaxed_by_dft_angstrom": {"symbols": ["Ru", "Ru", "Ru", "Ru", "Ru", "Ru", "Ru", "Ru", "Ru", "Ru", "Ru", "Ru", "Ru", "Ru", "Ru", "Ru", "Ru", "Ru", "Ru", "Ru", "Ru", "Ru", "Ru", "Ru", "Ru", "Ru", "Ru", "Ru", "Ru", "Ru", "Ru", "Ru", "Ru", "Ru", "Ru", "Ru", "Ru", "Ru", "Ru", "Ru", "Ru", "Ru", "Sc", "Ru", "Ru", "Ru", "Ru", "Ru", "Ru", "Ru", "Ru", "Ru", "Ru", "Ru", "Ru", "Ru", "Ru", "Ru", "Ru", "Ru", "Ru", "Ru", "Ru", "Ru", "Ru", "Ru", "Ru", "Ru", "Ru", "Ru", "Ru", "Ru", "Ru", "Ru", "Ru", "Ru", "Ru", "Ru", "Ru", "Ru", "Ru", "Ru", "Ru", "Ru", "Ru", "Ru", "Ru", "Ru"], "cell": [[8.5232, 0.0, 0.0], [0.0, 7.153318, 0.0], [1.70464, 0.0, 19.963102]], "positions": [[2.814324, 2.480577, 15.378189], [4.843466, 0.803536, 15.728732], [2.844728, 4.831273, 16.426156], [4.947686, 3.340143, 16.61161], [2.760878, 0.28897, 17.1168], [4.936491, 5.955238, 17.447824], [2.793434, 2.82182, 18.054344], [4.926837, 1.320682, 18.325305], [2.820614, 5.424591, 18.944524], [4.944844, 3.873012, 19.208258], [2.805258, 0.808213, 19.814109], [3.245652, 6.434885, 0.150172], [1.112531, 3.360061, 0.72964], [3.228544, 1.819824, 1.025639], [1.115273, 5.927528, 1.623552], [3.256529, 4.419031, 1.878245], [1.125396, 1.28429, 2.512473], [3.261694, 6.933074, 2.859155], [1.08048, 3.925258, 3.250728], [3.279272, 2.3869, 3.563773], [1.152225, 6.440382, 4.271382], [3.197224, 4.78146, 4.570433], [1.843744, 6.032338, 14.6054], [4.097756, 4.356003, 14.246396], [1.847229, 1.212315, 13.555251], [3.987247, 6.880397, 13.368991], [1.916026, 3.820643, 12.882766], [4.002047, 2.332419, 12.543051], [1.882451, 6.344791, 11.925505], [4.005902, 4.846468, 11.656181], [1.854232, 1.79208, 11.029524], [3.998146, 0.241376, 10.773132], [1.87021, 4.314166, 10.162724], [3.990337, 2.793972, 9.86261], [1.868779, 6.866955, 9.267853], [4.012564, 5.337545, 9.014831], [1.849263, 2.264835, 8.392203], [3.970704, 0.77106, 8.108702], [1.891874, 4.818907, 7.533468], [3.968407, 3.287943, 7.167762], [1.86688, 0.220356, 6.659352], [4.053956, 5.881319, 6.464993], [1.558151, 2.749011, 5.567987], [4.023617, 1.090711, 5.407216], [7.07473, 2.48013, 15.382727], [9.106919, 0.804868, 15.726578], [7.103745, 4.830951, 16.429072], [9.207028, 3.340739, 16.610913], [7.024878, 0.288982, 17.114812], [9.196771, 5.953741, 17.445447], [7.054117, 2.818995, 18.063298], [9.187299, 1.32157, 18.324886], [7.081947, 5.422252, 18.949452], [9.20241, 3.870905, 19.204345], [7.06627, 0.807153, 19.819371], [7.502926, 6.434286, 0.145855], [5.374017, 3.352479, 0.754181], [7.492955, 1.815901, 1.029029], [5.377857, 5.919147, 1.642523], [7.492184, 4.416077, 1.869901], [5.389922, 1.260837, 2.498337], [7.52831, 6.931709, 2.854601], [5.360341, 3.893876, 3.35406], [7.511295, 2.384808, 3.571851], [5.42677, 6.434933, 4.272401], [7.489932, 4.705408, 4.565655], [6.106362, 6.032686, 14.607663], [8.357097, 4.354923, 14.247514], [6.108228, 1.21418, 13.562155], [8.248148, 6.878567, 13.369275], [6.176477, 3.819847, 12.878073], [8.263487, 2.330944, 12.54463], [6.145503, 6.341747, 11.925584], [8.273256, 4.842699, 11.655914], [6.11249, 1.789764, 11.043474], [8.261972, 0.243992, 10.780612], [6.129026, 4.315502, 10.174658], [8.249979, 2.783264, 9.875447], [6.129628, 6.876795, 9.28324], [8.262912, 5.321365, 9.009466], [6.086188, 2.245815, 8.388508], [8.257976, 0.762088, 8.117511], [6.112241, 4.784185, 7.530906], [8.164245, 3.280112, 7.234463], [6.112387, 0.223579, 6.713011], [8.308188, 5.834801, 6.485521], [6.068179, 2.836168, 5.742381], [8.109413, 0.984232, 5.449382]]}}, {"cell": "Σ7(21-30) tilt boundary with one Sc", "site": "in place of one Ru, 0.2 Å from site 6, 12 neighbours at 2.58–3.00 Å and the next at 3.62", "energy_from_the_grain_eV": -0.236, "k_mesh": [4, 5, 2], "energy_eV": -514617.8357401479, "stress_GPa": [[-3.3552, 0.1396, -0.1456], [0.1396, -2.6517, 0.4727], [-0.1456, 0.4727, -0.8561]], "total_site_moment_bohr_magnetons": 0.0, "start_made_by": "relaxation in the learned potential PET-OMat", "start_angstrom": {"symbols": ["Ru", "Ru", "Ru", "Ru", "Ru", "Ru", "Ru", "Ru", "Ru", "Ru", "Ru", "Ru", "Ru", "Ru", "Ru", "Ru", "Ru", "Ru", "Ru", "Ru", "Ru", "Ru", "Ru", "Ru", "Ru", "Ru", "Ru", "Ru", "Ru", "Ru", "Ru", "Ru", "Ru", "Ru", "Ru", "Ru", "Ru", "Ru", "Ru", "Ru", "Ru", "Ru", "Ru", "Ru", "Ru", "Ru", "Ru", "Ru", "Ru", "Ru", "Ru", "Ru", "Ru", "Ru", "Ru", "Ru", "Ru", "Ru", "Ru", "Ru", "Ru", "Ru", "Ru", "Ru", "Ru", "Ru", "Ru", "Ru", "Ru", "Ru", "Sc", "Ru", "Ru", "Ru", "Ru", "Ru", "Ru", "Ru", "Ru", "Ru", "Ru", "Ru", "Ru", "Ru", "Ru", "Ru", "Ru", "Ru"], "cell": [[8.5232, 0.0, 0.0], [0.0, 7.153318, 0.0], [1.70464, 0.0, 19.963102]], "positions": [[2.783892, 2.447737, 15.396179], [4.801344, 0.788595, 15.738972], [2.77336, 4.787438, 16.452631], [4.910709, 3.302338, 16.619127], [2.723629, 0.242024, 17.134718], [4.893761, 5.908676, 17.458657], [2.751523, 2.770411, 18.092451], [4.879009, 1.269688, 18.347473], [2.770058, 5.371295, 18.96254], [4.8897, 3.824301, 19.227166], [2.752117, 0.750639, 19.839798], [3.188094, 6.378618, 0.168333], [1.050225, 3.30835, 0.775454], [3.169804, 1.760635, 1.040368], [1.060812, 5.861351, 1.663303], [3.191445, 4.359004, 1.920029], [1.04713, 1.222951, 2.536068], [3.216731, 6.885913, 2.874665], [1.029618, 3.838176, 3.369158], [3.141329, 2.345483, 3.565386], [1.125297, 6.380578, 4.270475], [3.154614, 4.687297, 4.605916], [1.897049, 6.08095, 14.582563], [4.023569, 4.434885, 14.300877], [1.862951, 1.250519, 13.543753], [4.026302, 6.91978, 13.33657], [1.948153, 3.861593, 12.817525], [3.995741, 2.352646, 12.509951], [1.919748, 6.399512, 11.891008], [4.017783, 4.898185, 11.6181], [1.895952, 1.830221, 10.995638], [4.03327, 0.290379, 10.737205], [1.915329, 4.361756, 10.119409], [4.037066, 2.842278, 9.849332], [1.911453, 6.919243, 9.230662], [4.050198, 5.373658, 8.961362], [1.902279, 2.318739, 8.34944], [4.032463, 0.815634, 8.085214], [1.913916, 4.831225, 7.462394], [4.006742, 3.339985, 7.129777], [1.935669, 0.285241, 6.636383], [4.074899, 5.949905, 6.436259], [1.838298, 2.818553, 5.742635], [4.080557, 1.129369, 5.400402], [7.097332, 2.400183, 15.419567], [9.093764, 0.757025, 15.741421], [7.041316, 4.761478, 16.414799], [9.182736, 3.296962, 16.665978], [6.989837, 0.241038, 17.138146], [9.147023, 5.90164, 17.467532], [7.007793, 2.767707, 18.091874], [9.142928, 1.267469, 18.350773], [7.028971, 5.364629, 18.955053], [9.150885, 3.821739, 19.240343], [7.013223, 0.750694, 19.838111], [7.447682, 6.376146, 0.170681], [5.309068, 3.307842, 0.774022], [7.431488, 1.760487, 1.042551], [5.321756, 5.860661, 1.658984], [7.453152, 4.359181, 1.923321], [5.308638, 1.223056, 2.534834], [7.477677, 6.885494, 2.876828], [5.290477, 3.83842, 3.367298], [7.401698, 2.345336, 3.566681], [5.385921, 6.380913, 4.26882], [7.415399, 4.687292, 4.605728], [6.143734, 6.135758, 14.64257], [8.458097, 4.379649, 14.307569], [6.134434, 1.262773, 13.551886], [8.281149, 6.886581, 13.349538], [6.210617, 3.920199, 13.046125], [8.338104, 2.356772, 12.4939], [6.179716, 6.421162, 11.880388], [8.346499, 4.885864, 11.621638], [6.157408, 1.822162, 10.993369], [8.304723, 0.285072, 10.740173], [6.173208, 4.363534, 10.099923], [8.293909, 2.84023, 9.848402], [6.174291, 6.923891, 9.238082], [8.316739, 5.371015, 8.963165], [6.1637, 2.321159, 8.34629], [8.294659, 0.815346, 8.085453], [6.176699, 4.832359, 7.476671], [8.270086, 3.339282, 7.127746], [6.197018, 0.287824, 6.633621], [8.332006, 5.950268, 6.436892], [6.096882, 2.821866, 5.743056], [8.342869, 1.129445, 5.400505]]}, "relaxed_by_dft_angstrom": {"symbols": ["Ru", "Ru", "Ru", "Ru", "Ru", "Ru", "Ru", "Ru", "Ru", "Ru", "Ru", "Ru", "Ru", "Ru", "Ru", "Ru", "Ru", "Ru", "Ru", "Ru", "Ru", "Ru", "Ru", "Ru", "Ru", "Ru", "Ru", "Ru", "Ru", "Ru", "Ru", "Ru", "Ru", "Ru", "Ru", "Ru", "Ru", "Ru", "Ru", "Ru", "Ru", "Ru", "Ru", "Ru", "Ru", "Ru", "Ru", "Ru", "Ru", "Ru", "Ru", "Ru", "Ru", "Ru", "Ru", "Ru", "Ru", "Ru", "Ru", "Ru", "Ru", "Ru", "Ru", "Ru", "Ru", "Ru", "Ru", "Ru", "Ru", "Ru", "Sc", "Ru", "Ru", "Ru", "Ru", "Ru", "Ru", "Ru", "Ru", "Ru", "Ru", "Ru", "Ru", "Ru", "Ru", "Ru", "Ru", "Ru"], "cell": [[8.5232, 0.0, 0.0], [0.0, 7.153318, 0.0], [1.70464, 0.0, 19.963102]], "positions": [[2.795182, 2.437487, 15.406142], [4.807055, 0.775849, 15.740303], [2.772368, 4.785612, 16.448808], [4.916283, 3.294478, 16.619968], [2.72827, 0.237195, 17.139481], [4.892427, 5.905657, 17.461809], [2.754269, 2.764375, 18.096675], [4.882834, 1.2657, 18.352048], [2.773283, 5.365873, 18.960456], [4.886962, 3.822107, 19.22914], [2.751558, 0.749917, 19.843446], [3.189323, 6.37575, 0.169512], [1.050608, 3.306055, 0.776198], [3.170523, 1.758854, 1.041016], [1.060667, 5.860239, 1.663352], [3.191096, 4.357085, 1.918884], [1.047539, 1.221989, 2.538181], [3.215389, 6.884226, 2.872396], [1.033594, 3.837715, 3.370788], [3.14113, 2.344673, 3.565256], [1.124225, 6.379108, 4.270989], [3.161528, 4.688034, 4.59855], [1.905358, 6.086729, 14.589259], [4.032523, 4.443653, 14.306912], [1.850483, 1.270744, 13.557632], [4.033663, 6.921844, 13.33942], [1.944596, 3.873258, 12.810912], [3.984422, 2.348023, 12.505093], [1.915964, 6.404708, 11.892112], [4.010621, 4.904133, 11.61723], [1.894184, 1.828735, 10.988989], [4.032275, 0.294614, 10.739773], [1.916215, 4.366947, 10.117038], [4.033987, 2.845629, 9.848951], [1.905871, 6.918305, 9.233175], [4.052699, 5.37342, 8.95941], [1.900524, 2.318152, 8.345799], [4.030812, 0.819392, 8.087275], [1.911087, 4.83052, 7.45536], [4.005845, 3.343507, 7.130675], [1.934043, 0.285714, 6.63895], [4.075969, 5.950747, 6.436943], [1.838944, 2.818559, 5.740668], [4.077465, 1.129769, 5.402672], [7.096707, 2.390817, 15.424886], [9.086206, 0.74982, 15.749052], [7.043647, 4.768363, 16.420348], [9.181491, 3.289842, 16.663473], [6.99278, 0.233718, 17.147698], [9.144657, 5.903553, 17.475193], [7.007679, 2.766543, 18.095887], [9.145925, 1.268787, 18.353062], [7.032663, 5.361995, 18.960516], [9.148847, 3.819811, 19.240801], [7.013227, 0.747087, 19.838757], [7.449676, 6.37492, 0.172919], [5.309745, 3.306594, 0.775084], [7.430635, 1.759776, 1.043558], [5.320973, 5.856912, 1.66151], [7.455282, 4.358342, 1.923654], [5.310528, 1.221564, 2.539512], [7.475994, 6.88366, 2.87663], [5.292765, 3.835416, 3.368529], [7.403064, 2.345488, 3.567369], [5.383219, 6.377036, 4.270227], [7.420059, 4.689761, 4.599443], [6.159878, 6.118762, 14.614349], [8.449891, 4.391966, 14.320616], [6.138957, 1.261255, 13.559005], [8.286877, 6.89323, 13.344937], [6.195559, 3.917886, 13.004539], [8.343849, 2.360728, 12.469419], [6.178414, 6.423826, 11.871965], [8.351911, 4.888077, 11.620674], [6.154542, 1.820565, 10.994181], [8.300905, 0.288268, 10.73882], [6.172968, 4.369756, 10.097619], [8.293084, 2.8453, 9.84798], [6.171548, 6.927234, 9.240226], [8.31396, 5.370007, 8.960981], [6.161601, 2.327309, 8.350869], [8.289964, 0.82044, 8.084917], [6.176437, 4.832349, 7.478874], [8.270787, 3.342259, 7.125012], [6.192919, 0.292055, 6.631992], [8.329942, 5.952473, 6.43714], [6.095535, 2.82402, 5.743526], [8.339933, 1.130701, 5.402234]]}}, {"cell": "Σ7(21-30) tilt boundary with one Sc", "site": "in place of one Ru, 0.2 Å from site 3, 12 neighbours at 2.42–3.37 Å and the next at 3.63", "energy_from_the_grain_eV": -0.19, "k_mesh": [4, 5, 2], "energy_eV": -514617.7705048556, "stress_GPa": [[-3.3143, -0.0893, -0.7255], [-0.0893, -2.332, 0.1726], [-0.7255, 0.1726, -1.5444]], "total_site_moment_bohr_magnetons": 0.0, "start_made_by": "relaxation in the learned potential PET-OMat", "start_angstrom": {"symbols": ["Ru", "Ru", "Ru", "Ru", "Ru", "Ru", "Ru", "Ru", "Ru", "Ru", "Ru", "Ru", "Ru", "Ru", "Ru", "Ru", "Ru", "Ru", "Ru", "Ru", "Ru", "Ru", "Ru", "Ru", "Ru", "Ru", "Ru", "Ru", "Ru", "Ru", "Ru", "Ru", "Ru", "Ru", "Ru", "Ru", "Ru", "Ru", "Ru", "Ru", "Ru", "Ru", "Ru", "Ru", "Ru", "Ru", "Ru", "Ru", "Ru", "Ru", "Ru", "Ru", "Ru", "Ru", "Ru", "Ru", "Ru", "Ru", "Ru", "Ru", "Ru", "Ru", "Ru", "Ru", "Ru", "Sc", "Ru", "Ru", "Ru", "Ru", "Ru", "Ru", "Ru", "Ru", "Ru", "Ru", "Ru", "Ru", "Ru", "Ru", "Ru", "Ru", "Ru", "Ru", "Ru", "Ru", "Ru", "Ru"], "cell": [[8.5232, 0.0, 0.0], [0.0, 7.153318, 0.0], [1.70464, 0.0, 19.963102]], "positions": [[2.781389, 2.479967, 15.389963], [4.807444, 0.781999, 15.714105], [2.782765, 4.809153, 16.425], [4.900135, 3.316414, 16.622642], [2.710317, 0.270714, 17.107242], [4.877528, 5.932514, 17.444335], [2.731314, 2.791536, 18.068529], [4.859879, 1.288659, 18.324192], [2.747679, 5.394374, 18.944579], [4.867949, 3.849906, 19.206216], [2.729558, 0.77093, 19.812733], [3.162007, 6.391662, 0.15445], [1.029628, 3.329951, 0.750941], [3.141399, 1.78739, 1.011508], [1.02019, 5.867453, 1.656136], [3.158124, 4.371033, 1.898837], [1.022583, 1.253505, 2.507535], [3.172769, 6.903955, 2.799299], [1.019838, 3.845246, 3.355814], [3.120134, 2.339468, 3.578346], [1.145983, 6.420691, 4.257809], [3.136013, 4.700466, 4.584066], [1.886497, 6.053699, 14.591234], [4.122295, 4.353159, 14.261266], [1.890582, 1.229167, 13.554303], [4.030571, 6.889691, 13.354284], [1.960506, 3.840365, 12.875799], [4.054215, 2.349091, 12.527104], [1.939602, 6.364516, 11.910648], [4.070529, 4.859355, 11.654222], [1.922857, 1.808112, 11.033574], [4.065361, 0.25906, 10.76296], [1.946636, 4.339787, 10.171312], [4.065734, 2.813647, 9.864683], [1.939492, 6.897623, 9.263964], [4.082158, 5.352743, 8.998723], [1.942525, 2.297077, 8.379281], [4.070495, 0.787195, 8.117215], [1.967139, 4.802301, 7.528386], [4.049743, 3.320878, 7.146458], [1.981919, 0.296368, 6.670472], [4.098235, 5.926446, 6.438339], [1.832651, 2.839167, 5.772112], [4.062893, 1.160512, 5.445822], [7.045352, 2.478642, 15.387555], [9.072441, 0.782966, 15.715921], [7.043951, 4.808438, 16.423654], [9.162708, 3.319128, 16.627575], [6.970913, 0.270129, 17.102451], [9.139792, 5.933363, 17.44329], [6.991702, 2.790851, 18.064911], [9.122341, 1.289227, 18.322881], [7.009857, 5.394019, 18.93915], [9.132211, 3.846185, 19.21832], [6.988239, 0.773021, 19.807058], [7.424406, 6.395857, 0.149056], [5.280434, 3.333761, 0.740107], [7.407611, 1.789427, 1.006408], [5.300034, 5.860835, 1.654069], [7.425119, 4.360153, 1.881694], [5.267527, 1.258522, 2.475], [7.438659, 6.954547, 2.811136], [5.237513, 3.837967, 3.332125], [7.362017, 2.320588, 3.57175], [5.260835, 6.455265, 4.208571], [7.324379, 4.877518, 4.693219], [6.146507, 6.053774, 14.590003], [8.382918, 4.35467, 14.263411], [6.149661, 1.229438, 13.553096], [8.292165, 6.890007, 13.356817], [6.220637, 3.840495, 12.870012], [8.316956, 2.349083, 12.531719], [6.200415, 6.363471, 11.910661], [8.334472, 4.859768, 11.659905], [6.181864, 1.806112, 11.03322], [8.323928, 0.263011, 10.77001], [6.198692, 4.335367, 10.172816], [8.323279, 2.813971, 9.874033], [6.20296, 6.886775, 9.255389], [8.34056, 5.336504, 9.02321], [6.191279, 2.285279, 8.376874], [8.322551, 0.802274, 8.118487], [6.205888, 4.806868, 7.509557], [8.297628, 3.323856, 7.205684], [6.22225, 0.235389, 6.645948], [8.442871, 5.966459, 6.544561], [6.163003, 2.718014, 5.730004], [8.37311, 1.115384, 5.427869]]}, "relaxed_by_dft_angstrom": {"symbols": ["Ru", "Ru", "Ru", "Ru", "Ru", "Ru", "Ru", "Ru", "Ru", "Ru", "Ru", "Ru", "Ru", "Ru", "Ru", "Ru", "Ru", "Ru", "Ru", "Ru", "Ru", "Ru", "Ru", "Ru", "Ru", "Ru", "Ru", "Ru", "Ru", "Ru", "Ru", "Ru", "Ru", "Ru", "Ru", "Ru", "Ru", "Ru", "Ru", "Ru", "Ru", "Ru", "Ru", "Ru", "Ru", "Ru", "Ru", "Ru", "Ru", "Ru", "Ru", "Ru", "Ru", "Ru", "Ru", "Ru", "Ru", "Ru", "Ru", "Ru", "Ru", "Ru", "Ru", "Ru", "Ru", "Sc", "Ru", "Ru", "Ru", "Ru", "Ru", "Ru", "Ru", "Ru", "Ru", "Ru", "Ru", "Ru", "Ru", "Ru", "Ru", "Ru", "Ru", "Ru", "Ru", "Ru", "Ru", "Ru"], "cell": [[8.5232, 0.0, 0.0], [0.0, 7.153318, 0.0], [1.70464, 0.0, 19.963102]], "positions": [[2.777539, 2.480471, 15.394274], [4.808058, 0.784347, 15.713722], [2.787517, 4.810405, 16.427145], [4.900754, 3.317004, 16.619816], [2.713709, 0.274955, 17.108791], [4.880448, 5.935349, 17.441323], [2.733406, 2.79258, 18.072567], [4.864193, 1.292819, 18.322455], [2.752883, 5.397306, 18.945596], [4.871658, 3.853926, 19.205206], [2.734188, 0.772185, 19.812614], [3.167303, 6.395341, 0.149022], [1.030132, 3.333691, 0.750453], [3.141323, 1.794578, 1.014743], [1.027729, 5.866154, 1.65347], [3.162982, 4.376708, 1.890531], [1.019191, 1.256025, 2.517373], [3.174707, 6.911412, 2.784832], [1.036341, 3.845667, 3.354964], [3.127674, 2.342964, 3.585387], [1.152726, 6.42118, 4.257631], [3.144417, 4.705577, 4.578891], [1.8855, 6.047966, 14.591151], [4.123362, 4.350211, 14.261146], [1.893614, 1.223594, 13.555621], [4.029517, 6.883695, 13.35509], [1.956499, 3.839092, 12.87862], [4.051443, 2.347997, 12.527515], [1.936014, 6.361098, 11.9082], [4.067277, 4.855844, 11.653947], [1.915266, 1.805759, 11.03654], [4.064243, 0.258271, 10.764579], [1.942491, 4.336641, 10.171723], [4.062503, 2.809225, 9.865027], [1.939234, 6.893804, 9.263266], [4.07469, 5.347269, 9.005184], [1.941041, 2.289304, 8.382298], [4.066815, 0.775785, 8.119777], [1.965636, 4.799599, 7.539025], [4.041567, 3.317224, 7.146852], [1.982235, 0.299633, 6.664816], [4.114321, 5.905074, 6.443464], [1.818032, 2.855558, 5.774525], [4.041746, 1.148849, 5.453563], [7.044517, 2.478713, 15.388375], [9.076115, 0.787005, 15.714892], [7.04497, 4.809251, 16.424563], [9.163485, 3.320077, 16.626858], [6.974664, 0.274545, 17.098501], [9.142666, 5.936554, 17.434875], [6.993975, 2.791669, 18.066282], [9.125195, 1.292748, 18.323197], [7.01617, 5.397398, 18.936611], [9.133828, 3.850778, 19.218429], [6.990451, 0.774981, 19.805177], [7.430898, 6.398349, 0.150777], [5.288342, 3.337151, 0.740987], [7.413326, 1.79603, 1.008325], [5.300519, 5.863173, 1.649828], [7.427306, 4.368732, 1.884562], [5.281533, 1.262203, 2.466824], [7.43619, 6.945529, 2.795079], [5.236597, 3.848075, 3.338119], [7.363439, 2.326688, 3.58026], [5.250383, 6.461794, 4.206783], [7.330292, 4.874855, 4.688984], [6.146745, 6.051834, 14.589251], [8.383532, 4.354273, 14.26285], [6.146858, 1.225976, 13.552225], [8.290949, 6.888121, 13.357113], [6.218357, 3.839292, 12.871368], [8.315494, 2.346919, 12.539515], [6.198063, 6.359206, 11.910293], [8.329482, 4.860032, 11.659403], [6.178482, 1.801921, 11.033762], [8.322649, 0.260582, 10.771099], [6.194317, 4.331386, 10.169346], [8.320904, 2.808491, 9.874447], [6.200105, 6.883281, 9.256437], [8.335746, 5.333865, 9.01937], [6.182905, 2.281705, 8.370011], [8.311742, 0.799661, 8.112764], [6.194418, 4.800593, 7.522667], [8.296147, 3.322614, 7.230806], [6.217403, 0.230236, 6.638858], [8.453781, 5.962933, 6.531589], [6.154833, 2.727689, 5.721056], [8.369204, 1.124279, 5.430374]]}}, {"cell": "clean (11-22) twin boundary", "k_mesh": [5, 5, 2], "energy_eV": -471251.61963105586, "stress_GPa": [[1.8758, 0.0, -0.0], [0.0, 1.0378, 0.0626], [-0.0, 0.0626, -0.0302]], "total_site_moment_bohr_magnetons": 0.0, "start_made_by": "relaxation in the learned potential PET-OMat", "start_angstrom": {"symbols": ["Ru", "Ru", "Ru", "Ru", "Ru", "Ru", "Ru", "Ru", "Ru", "Ru", "Ru", "Ru", "Ru", "Ru", "Ru", "Ru", "Ru", "Ru", "Ru", "Ru", "Ru", "Ru", "Ru", "Ru", "Ru", "Ru", "Ru", "Ru", "Ru", "Ru", "Ru", "Ru", "Ru", "Ru", "Ru", "Ru", "Ru", "Ru", "Ru", "Ru", "Ru", "Ru", "Ru", "Ru", "Ru", "Ru", "Ru", "Ru", "Ru", "Ru", "Ru", "Ru", "Ru", "Ru", "Ru", "Ru", "Ru", "Ru", "Ru", "Ru", "Ru", "Ru", "Ru", "Ru", "Ru", "Ru", "Ru", "Ru", "Ru", "Ru", "Ru", "Ru", "Ru", "Ru", "Ru", "Ru", "Ru", "Ru", "Ru", "Ru"], "cell": [[4.682946, 5.046903, -0.0], [-4.682946, 5.046903, -0.0], [0.0, -1.429956, 23.09771]], "positions": [[1.936356, 5.600171, 18.012226], [-1.932537, 3.076719, 18.012226], [-0.398132, -0.16113, 19.093845], [0.40195, 2.362321, 19.093845], [1.94678, 4.169196, 20.263036], [-1.942961, 1.645745, 20.263036], [-0.384989, 3.447389, 21.38852], [0.388808, 0.923937, 21.38852], [-2.73082, 2.715819, 22.542495], [2.734638, 5.239271, 22.542495], [-0.389347, 8.474634, 0.574299], [0.393165, 5.951182, 0.574299], [1.956483, 2.696162, 1.728274], [-1.952665, 5.219613, 1.728274], [-0.394693, 7.021257, 2.853759], [-4.284434, 4.497806, 2.853759], [-2.739604, 6.30468, 4.02295], [2.743423, 3.781229, 4.02295], [-0.405117, 5.590282, 5.104569], [0.408935, 8.113734, 5.104569], [-0.401537, 6.307587, 16.762403], [0.405355, 3.784136, 16.762403], [1.936608, 5.595296, 15.511534], [2.750156, 3.071845, 15.511534], [-0.398147, 4.881123, 14.43096], [0.401965, 2.357672, 14.43096], [1.9464, 4.161735, 13.259635], [-1.942581, 1.638284, 13.259635], [-0.386938, 3.440941, 12.138965], [0.390757, 5.964393, 12.138965], [1.954535, 2.702609, 10.977829], [2.73223, 5.22606, 10.977829], [-0.395073, 1.981815, 9.85716], [0.398891, 4.505266, 9.85716], [1.943326, 6.30933, 8.685835], [2.743438, 3.785878, 8.685835], [-0.404865, 5.595157, 7.605261], [0.408683, 3.071705, 7.605261], [1.939936, 4.882866, 6.354392], [-1.936118, 7.406317, 6.354392], [-2.74659, 5.600171, 18.012226], [2.750408, 3.076719, 18.012226], [-0.398132, 4.885773, 19.093845], [0.40195, 7.409224, 19.093845], [-2.736166, 4.169196, 20.263036], [-1.942961, 6.692647, 20.263036], [4.297956, 3.447389, 21.38852], [0.388808, 5.97084, 21.38852], [1.952126, 2.715819, 22.542495], [-1.948308, 5.239271, 22.542495], [-0.389347, 3.427731, 0.574299], [0.393165, 0.904279, 0.574299], [1.956483, 7.743064, 1.728274], [2.730281, 5.219613, 1.728274], [-0.394693, 1.974354, 2.853759], [0.398511, 4.497806, 2.853759], [1.943341, 6.30468, 4.02295], [-1.939523, 3.781229, 4.02295], [-0.405117, 0.54338, 5.104569], [0.408935, 3.066831, 5.104569], [-0.401537, 1.260684, 16.762403], [-4.277591, 3.784136, 16.762403], [-2.746338, 5.595296, 15.511534], [-1.93279, 3.071845, 15.511534], [-0.398147, -0.16578, 14.43096], [0.401965, 7.404574, 14.43096], [-2.736546, 4.161735, 13.259635], [-1.942581, 6.685187, 13.259635], [-0.386938, 8.487844, 12.138965], [0.390757, 0.91749, 12.138965], [-2.728411, 2.702609, 10.977829], [-1.950716, 5.22606, 10.977829], [-0.395073, 7.028718, 9.85716], [-4.284054, 4.505266, 9.85716], [-2.73962, 6.30933, 8.685835], [-1.939508, 3.785878, 8.685835], [-0.404865, 0.548254, 7.605261], [0.408683, 8.118608, 7.605261], [-2.743009, 4.882866, 6.354392], [-1.936118, 2.359414, 6.354392]]}, "relaxed_by_dft_angstrom": {"symbols": ["Ru", "Ru", "Ru", "Ru", "Ru", "Ru", "Ru", "Ru", "Ru", "Ru", "Ru", "Ru", "Ru", "Ru", "Ru", "Ru", "Ru", "Ru", "Ru", "Ru", "Ru", "Ru", "Ru", "Ru", "Ru", "Ru", "Ru", "Ru", "Ru", "Ru", "Ru", "Ru", "Ru", "Ru", "Ru", "Ru", "Ru", "Ru", "Ru", "Ru", "Ru", "Ru", "Ru", "Ru", "Ru", "Ru", "Ru", "Ru", "Ru", "Ru", "Ru", "Ru", "Ru", "Ru", "Ru", "Ru", "Ru", "Ru", "Ru", "Ru", "Ru", "Ru", "Ru", "Ru", "Ru", "Ru", "Ru", "Ru", "Ru", "Ru", "Ru", "Ru", "Ru", "Ru", "Ru", "Ru", "Ru", "Ru", "Ru", "Ru"], "cell": [[4.682946, 5.046903, 0.0], [-4.682946, 5.046903, 0.0], [0.0, -1.429956, 23.09771]], "positions": [[1.939258, 5.599033, 18.01309], [-1.93544, 3.075581, 18.01309], [-0.406529, -0.155664, 19.085657], [0.410347, 2.367787, 19.085657], [1.948109, 4.169616, 20.267463], [-1.94429, 1.646165, 20.267463], [-0.388038, 3.449269, 21.385978], [0.391856, 0.925818, 21.385978], [-2.73107, 2.711311, 22.546359], [2.734889, 5.234763, 22.546359], [-0.389597, 8.479142, 0.570435], [0.393416, 5.95569, 0.570435], [1.953435, 2.694281, 1.730817], [-1.949617, 5.217732, 1.730817], [-0.393364, 7.020837, 2.849332], [-4.285763, 4.497385, 2.849332], [-2.748002, 6.299214, 4.031138], [2.75182, 3.775763, 4.031138], [-0.402215, 5.59142, 5.103704], [0.406033, 8.114872, 5.103704], [-0.407131, 6.328487, 16.761617], [0.41095, 3.805036, 16.761617], [1.941139, 5.592477, 15.512982], [2.745625, 3.069026, 15.512982], [-0.407214, 4.881771, 14.439165], [0.411032, 2.35832, 14.439165], [1.949992, 4.158378, 13.253565], [-1.946174, 1.634926, 13.253565], [-0.389799, 3.446224, 12.144681], [0.393618, 5.969675, 12.144681], [1.951674, 2.697327, 10.972114], [2.735091, 5.220778, 10.972114], [-0.391481, 1.985172, 9.86323], [0.395299, 4.508624, 9.86323], [1.934259, 6.308682, 8.67763], [2.752505, 3.78523, 8.67763], [-0.400334, 5.597976, 7.603812], [0.404152, 3.074524, 7.603812], [1.934342, 4.861966, 6.355178], [-1.930523, 7.385417, 6.355178], [-2.743688, 5.599033, 18.01309], [2.747506, 3.075581, 18.01309], [-0.406529, 4.891239, 19.085657], [0.410347, 7.41469, 19.085657], [-2.734837, 4.169616, 20.267463], [-1.94429, 6.693068, 20.267463], [4.294908, 3.449269, 21.385978], [0.391856, 5.972721, 21.385978], [1.951876, 2.711311, 22.546359], [-1.948057, 5.234763, 22.546359], [-0.389597, 3.432239, 0.570435], [0.393416, 0.908787, 0.570435], [1.953435, 7.741184, 1.730817], [2.733329, 5.217732, 1.730817], [-0.393364, 1.973934, 2.849332], [0.397183, 4.497385, 2.849332], [1.934944, 6.299214, 4.031138], [-1.931126, 3.775763, 4.031138], [-0.402215, 0.544517, 5.103704], [0.406033, 3.067969, 5.103704], [-0.407131, 1.281584, 16.761617], [-4.271996, 3.805036, 16.761617], [-2.741807, 5.592477, 15.512982], [-1.937321, 3.069026, 15.512982], [-0.407214, -0.165132, 14.439165], [0.411032, 7.405223, 14.439165], [-2.732954, 4.158378, 13.253565], [-1.946174, 6.681829, 13.253565], [-0.389799, 8.493127, 12.144681], [0.393618, 0.922772, 12.144681], [-2.731272, 2.697327, 10.972114], [-1.947855, 5.220778, 10.972114], [-0.391481, 7.032075, 9.86323], [-4.287647, 4.508624, 9.86323], [-2.748687, 6.308682, 8.67763], [-1.930441, 3.78523, 8.67763], [-0.400334, 0.551073, 7.603812], [0.404152, 8.121427, 7.603812], [-2.748604, 4.861966, 6.355178], [-1.930523, 2.338514, 6.355178]]}}, {"cell": "(11-22) twin boundary with one Sc", "site": "in place of one Ru, 0.1 Å from site 3, with like sites only 2.65 Å apart, 12 neighbours at 2.67–2.80 Å and the next at 3.70", "energy_from_the_grain_eV": -0.418, "k_mesh": [5, 5, 2], "energy_eV": -467502.2884945173, "stress_GPa": [[0.4194, -0.2579, 0.0125], [-0.2579, -0.6851, 0.0811], [0.0125, 0.0811, -1.2713]], "total_site_moment_bohr_magnetons": 0.0, "start_made_by": "relaxation in the learned potential PET-OMat", "start_angstrom": {"symbols": ["Ru", "Ru", "Ru", "Ru", "Ru", "Ru", "Ru", "Ru", "Ru", "Ru", "Ru", "Ru", "Ru", "Ru", "Ru", "Ru", "Ru", "Ru", "Ru", "Ru", "Ru", "Ru", "Ru", "Ru", "Ru", "Ru", "Ru", "Ru", "Ru", "Ru", "Ru", "Ru", "Ru", "Ru", "Ru", "Ru", "Ru", "Ru", "Ru", "Ru", "Ru", "Ru", "Ru", "Ru", "Ru", "Ru", "Ru", "Ru", "Ru", "Ru", "Ru", "Ru", "Ru", "Ru", "Ru", "Ru", "Ru", "Ru", "Ru", "Ru", "Ru", "Sc", "Ru", "Ru", "Ru", "Ru", "Ru", "Ru", "Ru", "Ru", "Ru", "Ru", "Ru", "Ru", "Ru", "Ru", "Ru", "Ru", "Ru", "Ru"], "cell": [[4.682946, 5.046903, 0.0], [-4.682946, 5.046903, 0.0], [0.0, -1.429956, 23.09771]], "positions": [[1.949818, 5.613191, 18.022052], [-1.880306, 3.084113, 18.049613], [-0.418364, -0.142977, 19.130796], [0.420153, 2.351904, 19.106444], [1.949707, 4.179094, 20.287775], [-1.943667, 1.658653, 20.291074], [-0.386069, 3.452198, 21.41102], [0.398224, 0.933447, 21.417382], [-2.729432, 2.717835, 22.566007], [2.739625, 5.241451, 22.565067], [-0.388212, 8.483866, 0.589847], [0.396982, 5.961415, 0.585032], [1.955464, 2.699454, 1.744519], [-1.946632, 5.223687, 1.743682], [-0.390616, 7.025316, 2.859412], [-4.28311, 4.501987, 2.860592], [-2.745549, 6.303886, 4.038693], [2.754498, 3.780599, 4.039127], [-0.398734, 5.595752, 5.108866], [0.40796, 8.118885, 5.108615], [-0.448439, 6.246711, 16.765992], [0.427725, 3.79763, 16.765879], [1.95268, 5.603939, 15.513833], [2.696737, 3.065231, 15.510817], [-0.392077, 4.887437, 14.421224], [0.419335, 2.339971, 14.427131], [1.951086, 4.165239, 13.242828], [-1.946747, 1.644406, 13.239437], [-0.388234, 3.446754, 12.129162], [0.393574, 5.968055, 12.128973], [1.95377, 2.700952, 10.968717], [2.739443, 5.225229, 10.963735], [-0.388661, 1.988976, 9.854763], [0.398245, 4.511522, 9.858551], [1.936587, 6.312684, 8.675819], [2.754091, 3.788483, 8.674721], [-0.397346, 5.600337, 7.604139], [0.407009, 3.076994, 7.601607], [1.937073, 4.865303, 6.356828], [-1.928031, 7.387802, 6.357679], [-2.72758, 5.620513, 18.037847], [2.700267, 3.074466, 18.023873], [-0.390741, 4.899461, 19.113744], [0.418329, 7.3906, 19.151707], [-2.730915, 4.175036, 20.26743], [-1.939716, 6.70518, 20.289914], [4.297995, 3.457848, 21.414145], [0.391935, 5.973961, 21.411802], [1.954474, 2.71672, 22.55917], [-1.947497, 5.238332, 22.561115], [-0.386506, 3.438156, 0.588388], [0.396108, 0.913002, 0.587745], [1.95587, 7.747344, 1.742924], [2.734603, 5.222884, 1.743364], [-0.391586, 1.978424, 2.860464], [0.400058, 4.500962, 2.860978], [1.937065, 6.303737, 4.039256], [-1.928816, 3.780726, 4.039327], [-0.39902, 0.548767, 5.108411], [0.407689, 3.071908, 5.10861], [-0.392581, 1.323619, 16.766671], [-4.217383, 3.691638, 16.766213], [-2.726658, 5.612539, 15.497098], [-1.884489, 3.075232, 15.486995], [-0.418802, -0.155283, 14.404782], [0.418196, 7.377955, 14.383236], [-2.729416, 4.161488, 13.263237], [-1.942398, 6.690736, 13.239782], [-0.387025, 8.499546, 12.126166], [0.399588, 0.927836, 12.123494], [-2.730175, 2.701934, 10.962359], [-1.947732, 5.221728, 10.967534], [-0.390431, 7.03464, 9.853517], [-4.285392, 4.509908, 9.855952], [-2.746835, 6.312006, 8.673907], [-1.927524, 3.788999, 8.674682], [-0.397949, 0.553681, 7.603032], [0.406614, 8.124189, 7.60187], [-2.745795, 4.86534, 6.357781], [-1.928496, 2.340976, 6.3576]]}, "relaxed_by_dft_angstrom": {"symbols": ["Ru", "Ru", "Ru", "Ru", "Ru", "Ru", "Ru", "Ru", "Ru", "Ru", "Ru", "Ru", "Ru", "Ru", "Ru", "Ru", "Ru", "Ru", "Ru", "Ru", "Ru", "Ru", "Ru", "Ru", "Ru", "Ru", "Ru", "Ru", "Ru", "Ru", "Ru", "Ru", "Ru", "Ru", "Ru", "Ru", "Ru", "Ru", "Ru", "Ru", "Ru", "Ru", "Ru", "Ru", "Ru", "Ru", "Ru", "Ru", "Ru", "Ru", "Ru", "Ru", "Ru", "Ru", "Ru", "Ru", "Ru", "Ru", "Ru", "Ru", "Ru", "Sc", "Ru", "Ru", "Ru", "Ru", "Ru", "Ru", "Ru", "Ru", "Ru", "Ru", "Ru", "Ru", "Ru", "Ru", "Ru", "Ru", "Ru", "Ru"], "cell": [[4.682946, 5.046903, 0.0], [-4.682946, 5.046903, 0.0], [0.0, -1.429956, 23.09771]], "positions": [[1.95676, 5.612568, 18.011588], [-1.881376, 3.08183, 18.046265], [-0.412577, -0.145782, 19.126658], [0.418506, 2.34169, 19.094352], [1.949659, 4.17677, 20.282192], [-1.950244, 1.656795, 20.287766], [-0.388419, 3.447132, 21.407651], [0.400512, 0.929307, 21.414945], [-2.72884, 2.721119, 22.563741], [2.738237, 5.240432, 22.560676], [-0.388889, 8.481791, 0.589546], [0.397804, 5.961822, 0.585298], [1.95431, 2.700351, 1.742062], [-1.948076, 5.225632, 1.741481], [-0.390285, 7.026776, 2.858842], [-4.283845, 4.502713, 2.859349], [-2.74636, 6.301106, 4.036621], [2.752967, 3.779658, 4.038614], [-0.40003, 5.595156, 5.111621], [0.407304, 8.11953, 5.109059], [-0.449037, 6.240144, 16.767009], [0.415615, 3.811517, 16.765709], [1.95985, 5.606596, 15.523741], [2.700013, 3.077284, 15.511022], [-0.386068, 4.885848, 14.423012], [0.420234, 2.333757, 14.439678], [1.952278, 4.164728, 13.247116], [-1.9507, 1.644399, 13.241982], [-0.39047, 3.442439, 12.132939], [0.394297, 5.962223, 12.139596], [1.954312, 2.697853, 10.974266], [2.738343, 5.226832, 10.967124], [-0.389521, 1.990839, 9.855108], [0.399883, 4.514515, 9.86044], [1.935926, 6.309976, 8.678891], [2.755511, 3.790339, 8.67681], [-0.398531, 5.60017, 7.605554], [0.40616, 3.07678, 7.60279], [1.937074, 4.866211, 6.358236], [-1.929596, 7.390048, 6.358204], [-2.721496, 5.620687, 18.042733], [2.699724, 3.083556, 18.023771], [-0.386515, 4.895821, 19.111991], [0.413087, 7.388884, 19.143732], [-2.730851, 4.165814, 20.26367], [-1.939704, 6.703112, 20.284848], [4.299746, 3.457146, 21.410228], [0.39193, 5.967402, 21.400502], [1.953509, 2.712161, 22.554416], [-1.949538, 5.241631, 22.558824], [-0.387477, 3.438241, 0.588636], [0.396223, 0.907767, 0.585223], [1.95496, 7.745028, 1.739209], [2.735367, 5.223911, 1.742622], [-0.391388, 1.979028, 2.859134], [0.398607, 4.499807, 2.861189], [1.935787, 6.304417, 4.039049], [-1.927857, 3.781718, 4.040154], [-0.400721, 0.549087, 5.108768], [0.408281, 3.070992, 5.108637], [-0.377678, 1.333684, 16.766106], [-4.240501, 3.708651, 16.76737], [-2.719598, 5.615093, 15.491338], [-1.883001, 3.075263, 15.488171], [-0.411627, -0.153949, 14.408788], [0.414667, 7.380098, 14.392014], [-2.728944, 4.154259, 13.266752], [-1.939842, 6.69169, 13.244931], [-0.384469, 8.499734, 12.129351], [0.40183, 0.925297, 12.124399], [-2.729171, 2.707907, 10.963898], [-1.948503, 5.228437, 10.969582], [-0.39031, 7.034412, 9.854816], [-4.285265, 4.507932, 9.858389], [-2.747423, 6.31306, 8.675533], [-1.929916, 3.790081, 8.676898], [-0.398397, 0.553956, 7.602008], [0.406466, 8.123693, 7.604068], [-2.746092, 4.865991, 6.359118], [-1.9297, 2.343751, 6.355154]]}}, {"cell": "(11-22) twin boundary with one Sc", "site": "in place of one Ru, 0.1 Å from site 1, with like sites only 2.50 Å apart, 11 neighbours at 2.54–2.80 Å and the next at 3.55", "energy_from_the_grain_eV": -0.144, "k_mesh": [5, 5, 2], "energy_eV": -467502.0110147085, "stress_GPa": [[0.5688, -0.0712, -0.2207], [-0.0712, -0.4875, 0.2922], [-0.2207, 0.2922, -1.4901]], "total_site_moment_bohr_magnetons": 0.0, "start_made_by": "relaxation in the learned potential PET-OMat", "start_angstrom": {"symbols": ["Ru", "Ru", "Ru", "Ru", "Ru", "Ru", "Ru", "Ru", "Ru", "Ru", "Ru", "Ru", "Ru", "Ru", "Ru", "Ru", "Ru", "Ru", "Ru", "Ru", "Ru", "Ru", "Ru", "Ru", "Ru", "Ru", "Ru", "Ru", "Ru", "Ru", "Ru", "Ru", "Ru", "Ru", "Ru", "Ru", "Ru", "Ru", "Ru", "Ru", "Ru", "Ru", "Ru", "Ru", "Ru", "Ru", "Ru", "Ru", "Ru", "Ru", "Ru", "Ru", "Ru", "Ru", "Ru", "Ru", "Ru", "Ru", "Ru", "Ru", "Ru", "Ru", "Ru", "Ru", "Ru", "Ru", "Ru", "Ru", "Ru", "Ru", "Ru", "Ru", "Ru", "Ru", "Ru", "Ru", "Sc", "Ru", "Ru", "Ru"], "cell": [[4.682946, 5.046903, 0.0], [-4.682946, 5.046903, 0.0], [0.0, -1.429956, 23.09771]], "positions": [[1.942176, 5.602202, 18.0213], [-1.931168, 3.079096, 18.02048], [-0.403794, -0.151517, 19.091021], [0.413055, 2.37116, 19.089916], [1.948693, 4.173734, 20.269625], [-1.942982, 1.651042, 20.269266], [-0.389264, 3.455505, 21.385224], [0.390649, 0.931167, 21.385587], [-2.732098, 2.715942, 22.542014], [2.733206, 5.239416, 22.543446], [-0.395154, 8.483994, 0.56104], [0.38938, 5.961444, 0.567977], [1.946379, 2.703253, 1.723944], [-1.954445, 5.226075, 1.724129], [-0.397544, 7.029719, 2.847219], [-4.283976, 4.493225, 2.817304], [-2.759312, 6.301137, 4.029179], [2.727752, 3.770903, 4.018698], [-0.411416, 5.608649, 5.096445], [0.39446, 8.146885, 5.118602], [-0.400758, 6.330004, 16.773986], [0.416888, 3.805029, 16.771716], [1.950567, 5.588924, 15.526347], [2.75446, 3.066624, 15.526823], [-0.398012, 4.879278, 14.453928], [0.421287, 2.356749, 14.458752], [1.963373, 4.1566, 13.270537], [-1.933389, 1.630388, 13.273335], [-0.372671, 3.444208, 12.165897], [0.406737, 5.966618, 12.167064], [1.963913, 2.685805, 10.996726], [2.755876, 5.219429, 10.975281], [-0.387478, 2.014541, 9.921166], [0.408555, 4.513827, 9.895973], [1.931756, 6.308032, 8.721221], [2.739923, 3.751056, 8.711238], [-0.405566, 5.595546, 7.618615], [0.409934, 3.132722, 7.609467], [1.89576, 4.868337, 6.301413], [-1.933713, 7.402374, 6.38249], [-2.740541, 5.602567, 18.021072], [2.752016, 3.07945, 18.020928], [-0.403946, 4.895117, 19.091352], [0.412714, 7.417571, 19.089838], [-2.734894, 4.173999, 20.269531], [-1.943729, 6.697366, 20.269747], [4.293744, 3.453592, 21.384332], [0.391818, 5.977427, 21.385311], [1.948478, 2.716765, 22.543994], [-1.950636, 5.239687, 22.542908], [-0.392898, 3.438886, 0.565931], [0.390371, 0.914106, 0.560038], [1.945809, 7.749692, 1.71981], [2.725858, 5.222884, 1.722879], [-0.393283, 1.984087, 2.827182], [0.389572, 4.503512, 2.846114], [1.921267, 6.306042, 4.029236], [-1.937059, 3.779494, 4.002969], [-0.416492, 0.539707, 5.010021], [0.377019, 3.061862, 5.115497], [-0.400795, 1.282324, 16.774162], [-4.26534, 3.805613, 16.773105], [-2.73108, 5.590473, 15.525376], [-1.928338, 3.065958, 15.524881], [-0.397219, -0.166684, 14.455679], [0.421059, 7.401383, 14.458781], [-2.723584, 4.154664, 13.273932], [-1.934051, 6.678986, 13.266218], [-0.381081, 8.487512, 12.176656], [0.40501, 0.915329, 12.171767], [-2.714056, 2.685828, 10.99465], [-1.933182, 5.210172, 10.99943], [-0.382034, 7.040805, 9.877688], [-4.270152, 4.483201, 9.908539], [-2.686435, 6.310445, 8.719669], [-1.923378, 3.779077, 8.685263], [-0.338773, 0.550214, 7.538234], [0.45409, 8.061667, 7.630617], [-2.701135, 4.868804, 6.32632], [-1.959862, 2.355443, 6.319528]]}, "relaxed_by_dft_angstrom": {"symbols": ["Ru", "Ru", "Ru", "Ru", "Ru", "Ru", "Ru", "Ru", "Ru", "Ru", "Ru", "Ru", "Ru", "Ru", "Ru", "Ru", "Ru", "Ru", "Ru", "Ru", "Ru", "Ru", "Ru", "Ru", "Ru", "Ru", "Ru", "Ru", "Ru", "Ru", "Ru", "Ru", "Ru", "Ru", "Ru", "Ru", "Ru", "Ru", "Ru", "Ru", "Ru", "Ru", "Ru", "Ru", "Ru", "Ru", "Ru", "Ru", "Ru", "Ru", "Ru", "Ru", "Ru", "Ru", "Ru", "Ru", "Ru", "Ru", "Ru", "Ru", "Ru", "Ru", "Ru", "Ru", "Ru", "Ru", "Ru", "Ru", "Ru", "Ru", "Ru", "Ru", "Ru", "Ru", "Ru", "Ru", "Sc", "Ru", "Ru", "Ru"], "cell": [[4.682946, 5.046903, 0.0], [-4.682946, 5.046903, 0.0], [0.0, -1.429956, 23.09771]], "positions": [[1.942732, 5.600905, 18.01857], [-1.932461, 3.07815, 18.021292], [-0.404709, -0.152492, 19.090853], [0.41437, 2.371545, 19.090234], [1.950866, 4.172909, 20.270112], [-1.945099, 1.650908, 20.26874], [-0.388098, 3.455828, 21.382799], [0.391003, 0.930896, 21.386174], [-2.731882, 2.717932, 22.543642], [2.733711, 5.23988, 22.544218], [-0.392295, 8.484946, 0.559076], [0.390105, 5.96386, 0.569256], [1.94596, 2.704916, 1.724083], [-1.951312, 5.228622, 1.724136], [-0.397913, 7.034697, 2.844104], [-4.281135, 4.495916, 2.819184], [-2.751187, 6.30984, 4.034379], [2.728805, 3.772084, 4.012844], [-0.410408, 5.605382, 5.094773], [0.393433, 8.141089, 5.124364], [-0.401173, 6.328392, 16.773933], [0.414059, 3.803279, 16.772619], [1.949333, 5.586542, 15.526546], [2.755137, 3.064522, 15.525555], [-0.399767, 4.874951, 14.455008], [0.419253, 2.357249, 14.458975], [1.960946, 4.151823, 13.272562], [-1.933718, 1.626023, 13.273983], [-0.372176, 3.446831, 12.15359], [0.405821, 5.965246, 12.166109], [1.96218, 2.682905, 11.001592], [2.752633, 5.227891, 10.973212], [-0.391058, 2.003383, 9.917497], [0.412315, 4.510807, 9.890428], [1.937092, 6.305331, 8.721733], [2.741444, 3.741174, 8.720111], [-0.399779, 5.589352, 7.605266], [0.411501, 3.135848, 7.604631], [1.917498, 4.874862, 6.308614], [-1.9229, 7.400762, 6.388077], [-2.740575, 5.601012, 18.018842], [2.750482, 3.078109, 18.019461], [-0.405442, 4.892735, 19.092966], [0.412679, 7.415301, 19.089656], [-2.734807, 4.174142, 20.2702], [-1.9451, 6.696306, 20.269114], [4.294713, 3.452951, 21.38385], [0.393647, 5.976712, 21.38579], [1.94772, 2.71673, 22.544701], [-1.948954, 5.239838, 22.542143], [-0.390177, 3.435805, 0.563488], [0.390684, 0.915405, 0.562641], [1.945555, 7.757276, 1.72239], [2.728576, 5.222946, 1.726029], [-0.39096, 1.984495, 2.831391], [0.392406, 4.507862, 2.846607], [1.921927, 6.31056, 4.035991], [-1.938584, 3.779086, 4.000113], [-0.421209, 0.538355, 5.004324], [0.377025, 3.074127, 5.124979], [-0.401532, 1.280497, 16.77392], [-4.266698, 3.802268, 16.775229], [-2.733907, 5.589444, 15.524344], [-1.928948, 3.066788, 15.52311], [-0.399312, -0.160992, 14.454721], [0.418305, 7.401141, 14.46248], [-2.725592, 4.153851, 13.274307], [-1.935591, 6.682273, 13.262452], [-0.383413, 8.48078, 12.177658], [0.401002, 0.907245, 12.17354], [-2.712945, 2.681756, 10.994303], [-1.938579, 5.208955, 11.000638], [-0.388637, 7.042324, 9.87103], [-4.277368, 4.484013, 9.904869], [-2.683927, 6.312152, 8.726161], [-1.925967, 3.787896, 8.671657], [-0.34854, 0.539828, 7.540028], [0.454098, 8.056615, 7.639251], [-2.714598, 4.877355, 6.316846], [-1.953691, 2.375222, 6.329481]]}}, {"cell": "(11-22) twin boundary with one Sc", "site": "in place of one Ru, 0.0 Å from site 2, with like sites only 2.65 Å apart, 12 neighbours at 2.68–2.79 Å and the next at 3.71", "energy_from_the_grain_eV": -0.073, "k_mesh": [5, 5, 2], "energy_eV": -467501.9382902204, "stress_GPa": [[0.5366, 0.0341, 0.0838], [0.0341, -0.6128, 0.029], [0.0838, 0.029, -1.5476]], "total_site_moment_bohr_magnetons": 0.0, "start_made_by": "relaxation in the learned potential PET-OMat", "start_angstrom": {"symbols": ["Ru", "Ru", "Ru", "Ru", "Ru", "Ru", "Ru", "Ru", "Ru", "Ru", "Ru", "Ru", "Ru", "Ru", "Ru", "Ru", "Ru", "Ru", "Ru", "Ru", "Ru", "Ru", "Ru", "Ru", "Ru", "Ru", "Ru", "Ru", "Ru", "Ru", "Ru", "Ru", "Ru", "Ru", "Ru", "Ru", "Ru", "Ru", "Ru", "Ru", "Ru", "Ru", "Ru", "Ru", "Ru", "Ru", "Ru", "Ru", "Ru", "Ru", "Ru", "Ru", "Ru", "Ru", "Ru", "Ru", "Ru", "Sc", "Ru", "Ru", "Ru", "Ru", "Ru", "Ru", "Ru", "Ru", "Ru", "Ru", "Ru", "Ru", "Ru", "Ru", "Ru", "Ru", "Ru", "Ru", "Ru", "Ru", "Ru", "Ru"], "cell": [[4.682946, 5.046903, 0.0], [-4.682946, 5.046903, 0.0], [0.0, -1.429956, 23.09771]], "positions": [[1.941506, 5.599754, 18.011388], [-1.932045, 3.076869, 18.01043], [-0.403756, -0.155088, 19.080792], [0.413535, 2.367621, 19.080695], [1.951078, 4.169552, 20.257763], [-1.940386, 1.647878, 20.258277], [-0.385737, 3.44937, 21.375496], [0.39364, 0.927899, 21.377621], [-2.725834, 2.70952, 22.526774], [2.74476, 5.233154, 22.521256], [-0.385408, 8.478699, 0.55353], [0.392144, 5.948787, 0.555145], [1.964795, 2.703482, 1.714825], [-1.932478, 5.246129, 1.680883], [-0.378178, 7.027965, 2.854993], [-4.312555, 4.499546, 2.827448], [-2.73938, 6.35605, 4.042503], [2.765936, 3.782958, 4.027395], [-0.345578, 5.655757, 5.132515], [0.358513, 8.15139, 5.135024], [-0.404795, 6.327966, 16.763082], [0.413018, 3.803947, 16.763571], [1.942868, 5.591128, 15.517135], [2.74744, 3.068165, 15.517619], [-0.405918, 4.880478, 14.44652], [0.412356, 2.356146, 14.447252], [1.95079, 4.15712, 13.264957], [-1.944215, 1.63316, 13.264847], [-0.389257, 3.444429, 12.15679], [0.394857, 5.966902, 12.157649], [1.9512, 2.696123, 10.989619], [2.735534, 5.217673, 10.990568], [-0.391512, 1.977451, 9.878689], [0.396637, 4.504864, 9.880013], [1.935815, 6.302529, 8.708873], [2.752555, 3.787625, 8.707011], [-0.416513, 5.587837, 7.618845], [0.394341, 3.072605, 7.615922], [1.952257, 4.866893, 6.379568], [-1.916487, 7.383503, 6.355503], [-2.74101, 5.600266, 18.012714], [2.751348, 3.076784, 18.010542], [-0.403927, 4.891489, 19.083551], [0.412438, 7.414819, 19.08166], [-2.732202, 4.171534, 20.257556], [-1.940555, 6.69395, 20.2617], [4.29814, 3.450159, 21.38151], [0.397679, 5.973397, 21.374159], [1.95503, 2.714435, 22.534932], [-1.946049, 5.239458, 22.533812], [-0.387194, 3.436084, 0.574228], [0.402569, 0.90623, 0.548685], [1.949349, 7.722307, 1.679846], [2.743879, 5.237664, 1.729752], [-0.353531, 1.951268, 2.816717], [0.426098, 4.514676, 2.819851], [1.923881, 6.256923, 4.019094], [-1.924026, 3.785593, 4.073545], [-0.39586, 0.572967, 5.090126], [0.460874, 3.06189, 5.145138], [-0.404957, 1.281075, 16.763891], [-4.269488, 3.804082, 16.763505], [-2.739677, 5.591403, 15.517904], [-1.935868, 3.067798, 15.517546], [-0.405698, -0.166461, 14.446144], [0.412346, 7.402877, 14.446793], [-2.732552, 4.156574, 13.265021], [-1.945197, 6.679794, 13.264129], [-0.388737, 8.490293, 12.157524], [0.394571, 0.920402, 12.157033], [-2.730322, 2.696735, 10.990914], [-1.946453, 5.220522, 10.994702], [-0.392173, 7.029037, 9.879656], [-4.286224, 4.502832, 9.880999], [-2.746437, 6.31325, 8.704224], [-1.93025, 3.783576, 8.706195], [-0.399361, 0.537993, 7.625999], [0.416698, 8.110104, 7.62711], [-2.774542, 4.900475, 6.432506], [-1.93125, 2.326051, 6.443855]]}, "relaxed_by_dft_angstrom": {"symbols": ["Ru", "Ru", "Ru", "Ru", "Ru", "Ru", "Ru", "Ru", "Ru", "Ru", "Ru", "Ru", "Ru", "Ru", "Ru", "Ru", "Ru", "Ru", "Ru", "Ru", "Ru", "Ru", "Ru", "Ru", "Ru", "Ru", "Ru", "Ru", "Ru", "Ru", "Ru", "Ru", "Ru", "Ru", "Ru", "Ru", "Ru", "Ru", "Ru", "Ru", "Ru", "Ru", "Ru", "Ru", "Ru", "Ru", "Ru", "Ru", "Ru", "Ru", "Ru", "Ru", "Ru", "Ru", "Ru", "Ru", "Ru", "Sc", "Ru", "Ru", "Ru", "Ru", "Ru", "Ru", "Ru", "Ru", "Ru", "Ru", "Ru", "Ru", "Ru", "Ru", "Ru", "Ru", "Ru", "Ru", "Ru", "Ru", "Ru", "Ru"], "cell": [[4.682946, 5.046903, 0.0], [-4.682946, 5.046903, 0.0], [0.0, -1.429956, 23.09771]], "positions": [[1.944188, 5.596276, 18.00949], [-1.932314, 3.073873, 18.010572], [-0.404044, -0.161375, 19.079519], [0.413147, 2.363145, 19.080538], [1.952067, 4.163978, 20.255361], [-1.940025, 1.650612, 20.26064], [-0.383909, 3.441526, 21.372949], [0.395712, 0.921258, 21.376631], [-2.725081, 2.703642, 22.525347], [2.748074, 5.227725, 22.519134], [-0.380652, 8.474724, 0.558924], [0.39118, 5.938792, 0.5577], [1.96317, 2.699669, 1.719158], [-1.932513, 5.238193, 1.685141], [-0.37658, 7.033231, 2.856603], [-4.300137, 4.495267, 2.833043], [-2.729984, 6.356247, 4.048134], [2.769374, 3.788144, 4.028022], [-0.35175, 5.65609, 5.126834], [0.362954, 8.144664, 5.137485], [-0.403265, 6.327921, 16.762611], [0.412004, 3.803797, 16.760871], [1.941715, 5.59353, 15.516069], [2.747987, 3.071622, 15.518081], [-0.406191, 4.884397, 14.447873], [0.413532, 2.360151, 14.446813], [1.951583, 4.159939, 13.263606], [-1.945673, 1.635959, 13.265044], [-0.389459, 3.445486, 12.156557], [0.394034, 5.96887, 12.156903], [1.949264, 2.700562, 10.988917], [2.734547, 5.220653, 10.988718], [-0.391326, 1.985344, 9.883508], [0.397361, 4.514413, 9.877783], [1.937749, 6.307582, 8.697789], [2.749954, 3.790705, 8.711716], [-0.414095, 5.598315, 7.621411], [0.383658, 3.078258, 7.618552], [1.945955, 4.866998, 6.374857], [-1.920278, 7.381908, 6.358944], [-2.74042, 5.597995, 18.012467], [2.750537, 3.074401, 18.009727], [-0.403988, 4.890095, 19.085856], [0.414578, 7.407815, 19.084672], [-2.72945, 4.167076, 20.256629], [-1.938344, 6.685853, 20.262307], [4.298286, 3.453817, 21.385501], [0.398194, 5.971352, 21.373711], [1.954835, 2.712884, 22.534137], [-1.94417, 5.246727, 22.542366], [-0.386396, 3.438737, 0.57948], [0.401357, 0.898766, 0.546893], [1.95545, 7.717856, 1.679108], [2.743568, 5.23984, 1.735301], [-0.361345, 1.944902, 2.819812], [0.415286, 4.508469, 2.825618], [1.927934, 6.260241, 4.013961], [-1.933182, 3.775287, 4.064462], [-0.394788, 0.561998, 5.101405], [0.464056, 3.047154, 5.147171], [-0.403734, 1.282127, 16.7649], [-4.270032, 3.804675, 16.76169], [-2.738899, 5.594645, 15.518107], [-1.936016, 3.070667, 15.516191], [-0.406235, -0.162992, 14.446832], [0.412183, 7.407473, 14.445901], [-2.733037, 4.160047, 13.263944], [-1.94665, 6.682395, 13.262284], [-0.388504, 8.491748, 12.158242], [0.3941, 0.924476, 12.154973], [-2.733064, 2.701767, 10.988055], [-1.947185, 5.222939, 10.994346], [-0.393737, 7.036899, 9.87915], [-4.289304, 4.510637, 9.882484], [-2.748743, 6.315158, 8.698032], [-1.932086, 3.790145, 8.701522], [-0.40208, 0.541984, 7.625583], [0.415856, 8.11924, 7.624318], [-2.760165, 4.90085, 6.424785], [-1.939698, 2.325908, 6.433784]]}}, {"cell": "clean Σ7(0001) twist boundary", "k_mesh": [5, 5, 1], "energy_eV": -494812.4085025816, "stress_GPa": [[0.6578, 0.0154, 0.0758], [0.0154, 0.58, 0.4806], [0.0758, 0.4806, -0.583]], "total_site_moment_bohr_magnetons": 0.0, "start_made_by": "relaxation in the learned potential PET-OMat", "start_angstrom": {"symbols": ["Ru", "Ru", "Ru", "Ru", "Ru", "Ru", "Ru", "Ru", "Ru", "Ru", "Ru", "Ru", "Ru", "Ru", "Ru", "Ru", "Ru", "Ru", "Ru", "Ru", "Ru", "Ru", "Ru", "Ru", "Ru", "Ru", "Ru", "Ru", "Ru", "Ru", "Ru", "Ru", "Ru", "Ru", "Ru", "Ru", "Ru", "Ru", "Ru", "Ru", "Ru", "Ru", "Ru", "Ru", "Ru", "Ru", "Ru", "Ru", "Ru", "Ru", "Ru", "Ru", "Ru", "Ru", "Ru", "Ru", "Ru", "Ru", "Ru", "Ru", "Ru", "Ru", "Ru", "Ru", "Ru", "Ru", "Ru", "Ru", "Ru", "Ru", "Ru", "Ru", "Ru", "Ru", "Ru", "Ru", "Ru", "Ru", "Ru", "Ru", "Ru", "Ru", "Ru", "Ru"], "cell": [[6.75925, 2.341473, 0.0], [1.35185, 7.024419, 0.0], [0.225308, 2.809767, 25.827049]], "positions": [[0.902868, 3.211576, 22.634739], [6.273424, 4.771866, 20.570507], [2.272997, 5.568204, 22.641307], [0.995891, 4.755861, 20.528429], [3.634771, 7.895809, 22.659712], [2.262351, 7.191777, 20.583], [4.953037, 10.230827, 22.644286], [3.587868, 9.466134, 20.482817], [4.951775, 5.563034, 22.679891], [3.578474, 4.743721, 20.551294], [6.321469, 7.865378, 22.657082], [4.992962, 7.099325, 20.512741], [7.659033, 10.244788, 22.645814], [6.302421, 9.418321, 20.603267], [0.686711, 0.401295, 1.081702], [7.665914, 11.79725, 24.779835], [2.037118, 2.747386, 1.080806], [0.915997, 4.772589, 24.774962], [3.38613, 5.085299, 1.077103], [2.259016, 7.119687, 24.779676], [4.741876, 7.427949, 1.081066], [3.609691, 9.457248, 24.762253], [4.742724, 2.742212, 1.099537], [3.611227, 4.769961, 24.778631], [6.094287, 5.078427, 1.082655], [4.96678, 7.113478, 24.78574], [7.437415, 7.425723, 1.085965], [6.316775, 9.451075, 24.780367], [2.073836, 7.429092, 5.292091], [7.447708, 8.988986, 3.225661], [2.058842, 2.777042, 5.256673], [0.695641, 1.953935, 3.215358], [3.355308, 5.101786, 5.345286], [2.030174, 4.332796, 3.208727], [4.771797, 7.448068, 5.310386], [3.399852, 6.637977, 3.18046], [4.764372, 2.740607, 5.386003], [3.401707, 1.964692, 3.215275], [6.095573, 5.000514, 5.281654], [4.718445, 4.304192, 3.206577], [7.356886, 7.44464, 5.325313], [6.078654, 6.628881, 3.219114], [1.527866, 5.028132, 16.110754], [6.664718, 7.181141, 18.223745], [4.035603, 4.066397, 16.116173], [2.498455, 3.848061, 18.25843], [7.931295, 10.066205, 16.132493], [6.378504, 9.893301, 18.171444], [3.668701, 6.715937, 16.137154], [2.118374, 6.446765, 18.192878], [6.184978, 5.710265, 16.138042], [4.672639, 5.524188, 18.300774], [3.288831, 9.412189, 16.096887], [0.430285, 2.116533, 18.216664], [5.777623, 8.407314, 16.131516], [4.251338, 8.155354, 18.227038], [1.547048, 5.052375, 11.862162], [6.749485, 7.171768, 13.999498], [4.0543, 4.053639, 11.860983], [2.508498, 3.827598, 13.985798], [7.913766, 10.072383, 11.869683], [6.371462, 9.851587, 13.999765], [3.662779, 6.722991, 11.852136], [2.12053, 6.497933, 13.99763], [6.176185, 5.726581, 11.863688], [4.634583, 5.501326, 14.008517], [1.924368, 2.37216, 11.861516], [0.383234, 2.151433, 13.992624], [5.788143, 8.395804, 11.874574], [4.242523, 8.169536, 14.001038], [1.635983, 5.043784, 7.643166], [6.769664, 7.19568, 9.746989], [4.04586, 4.058929, 7.639888], [2.518893, 3.815795, 9.731402], [7.87046, 10.105978, 7.635613], [5.010824, 2.811502, 9.765272], [3.630803, 6.701983, 7.554616], [2.112703, 6.516207, 9.725546], [6.170389, 5.782035, 7.66414], [4.627182, 5.50647, 9.725727], [1.912656, 2.330351, 7.690208], [0.361871, 2.15711, 9.729363], [5.796156, 8.373907, 7.608014], [4.259148, 8.157594, 9.742872]]}, "relaxed_by_dft_angstrom": {"symbols": ["Ru", "Ru", "Ru", "Ru", "Ru", "Ru", "Ru", "Ru", "Ru", "Ru", "Ru", "Ru", "Ru", "Ru", "Ru", "Ru", "Ru", "Ru", "Ru", "Ru", "Ru", "Ru", "Ru", "Ru", "Ru", "Ru", "Ru", "Ru", "Ru", "Ru", "Ru", "Ru", "Ru", "Ru", "Ru", "Ru", "Ru", "Ru", "Ru", "Ru", "Ru", "Ru", "Ru", "Ru", "Ru", "Ru", "Ru", "Ru", "Ru", "Ru", "Ru", "Ru", "Ru", "Ru", "Ru", "Ru", "Ru", "Ru", "Ru", "Ru", "Ru", "Ru", "Ru", "Ru", "Ru", "Ru", "Ru", "Ru", "Ru", "Ru", "Ru", "Ru", "Ru", "Ru", "Ru", "Ru", "Ru", "Ru", "Ru", "Ru", "Ru", "Ru", "Ru", "Ru"], "cell": [[6.75925, 2.341473, 0.0], [1.35185, 7.024419, 0.0], [0.225308, 2.809767, 25.827049]], "positions": [[0.908792, 3.205476, 22.630252], [6.289533, 4.764894, 20.567296], [2.272858, 5.557547, 22.635755], [0.986373, 4.737231, 20.539075], [3.629604, 7.889319, 22.662644], [2.272736, 7.161603, 20.574546], [4.957556, 10.221301, 22.638516], [3.597254, 9.46409, 20.501941], [4.958827, 5.553173, 22.67764], [3.583399, 4.739599, 20.54551], [6.322589, 7.866634, 22.65319], [4.987436, 7.086538, 20.51908], [7.662405, 10.235023, 22.640287], [6.300674, 9.409823, 20.586335], [0.688528, 0.401273, 1.095444], [7.66629, 11.79822, 24.766783], [2.039298, 2.750667, 1.087625], [0.918363, 4.769259, 24.771678], [3.388663, 5.08893, 1.098839], [2.262864, 7.117142, 24.771539], [4.740085, 7.43395, 1.097937], [3.609862, 9.453592, 24.751876], [4.745325, 2.746498, 1.110454], [3.615456, 4.765013, 24.762643], [6.093595, 5.081548, 1.091955], [4.967098, 7.110065, 24.763826], [7.437149, 7.429977, 1.088748], [6.317033, 9.448626, 24.774463], [2.062757, 7.436791, 5.297872], [7.445714, 8.995305, 3.231039], [2.064392, 2.788939, 5.275507], [0.695929, 1.963811, 3.220875], [3.366294, 5.114991, 5.339251], [2.032436, 4.332841, 3.21257], [4.76922, 7.453279, 5.315918], [3.395908, 6.647746, 3.182224], [4.759841, 2.743291, 5.36512], [3.399234, 1.97564, 3.221279], [6.088373, 5.031912, 5.288662], [4.727035, 4.310366, 3.203161], [7.369325, 7.462649, 5.316503], [6.082201, 6.64078, 3.224191], [1.530126, 5.043136, 16.115482], [6.673588, 7.184978, 18.225622], [4.039669, 4.070057, 16.118487], [2.489797, 3.851593, 18.252466], [7.925754, 10.073951, 16.134712], [6.375124, 9.906801, 18.189666], [3.66809, 6.725406, 16.140739], [2.125283, 6.468551, 18.201953], [6.18271, 5.722132, 16.143165], [4.661313, 5.544233, 18.273199], [3.285354, 9.416169, 16.100107], [0.416734, 2.141605, 18.21412], [5.780229, 8.416187, 16.133762], [4.257736, 8.169572, 18.232619], [1.549224, 5.049625, 11.85374], [6.744457, 7.173854, 14.006943], [4.054473, 4.050647, 11.844917], [2.507241, 3.82872, 14.003605], [7.910844, 10.067573, 11.860994], [6.368734, 9.854477, 14.011397], [3.661501, 6.720672, 11.840802], [2.120823, 6.497823, 14.005657], [6.172593, 5.725614, 11.855891], [4.633011, 5.502563, 14.019895], [1.923936, 2.368489, 11.849815], [0.383732, 2.155296, 13.99988], [5.786143, 8.393932, 11.855855], [4.23963, 8.171379, 14.016644], [1.622238, 5.03875, 7.640122], [6.764555, 7.179211, 9.741753], [4.036976, 4.044691, 7.632622], [2.513121, 3.805672, 9.728886], [7.878681, 10.081303, 7.640669], [5.010843, 2.807336, 9.762901], [3.637635, 6.68282, 7.584277], [2.112224, 6.502581, 9.719521], [6.159208, 5.759993, 7.656279], [4.624528, 5.495915, 9.721134], [1.912095, 2.314523, 7.671173], [0.364678, 2.149043, 9.725783], [5.803502, 8.370088, 7.613211], [4.252063, 8.153317, 9.739669]]}}, {"cell": "Σ7(0001) twist boundary with one Sc", "site": "in place of one Ru, with the grains slid, 12 neighbours at 2.48–3.12 Å and the next at 3.44", "energy_from_the_grain_eV": -0.715, "k_mesh": [5, 5, 1], "energy_eV": -491063.37145592226, "stress_GPa": [[-0.612, -0.0863, 0.1941], [-0.0863, -0.6619, 0.5496], [0.1941, 0.5496, -2.0108]], "total_site_moment_bohr_magnetons": 0.0, "start_made_by": "relaxation in the learned potential PET-OMat", "start_angstrom": {"symbols": ["Ru", "Ru", "Ru", "Ru", "Ru", "Ru", "Ru", "Ru", "Ru", "Ru", "Ru", "Ru", "Ru", "Ru", "Ru", "Ru", "Ru", "Ru", "Ru", "Ru", "Ru", "Ru", "Ru", "Ru", "Ru", "Ru", "Ru", "Ru", "Ru", "Ru", "Ru", "Ru", "Ru", "Ru", "Ru", "Ru", "Ru", "Ru", "Ru", "Ru", "Ru", "Ru", "Ru", "Ru", "Ru", "Ru", "Ru", "Ru", "Ru", "Ru", "Ru", "Sc", "Ru", "Ru", "Ru", "Ru", "Ru", "Ru", "Ru", "Ru", "Ru", "Ru", "Ru", "Ru", "Ru", "Ru", "Ru", "Ru", "Ru", "Ru", "Ru", "Ru", "Ru", "Ru", "Ru", "Ru", "Ru", "Ru", "Ru", "Ru", "Ru", "Ru", "Ru", "Ru"], "cell": [[6.75925, 2.341473, 0.0], [1.35185, 7.024419, 0.0], [0.225308, 2.809767, 25.827049]], "positions": [[1.202684, 3.407296, 22.658711], [6.588215, 5.062527, 20.561481], [2.519374, 5.772931, 22.687639], [1.181227, 4.94754, 20.492607], [3.882886, 8.078665, 22.7034], [2.560969, 7.299015, 20.497379], [5.262259, 10.395398, 22.683636], [3.938806, 9.634863, 20.606745], [5.244309, 5.758899, 22.674044], [3.798007, 4.898071, 20.682733], [6.605609, 8.090016, 22.66311], [5.249984, 7.296621, 20.580711], [7.981142, 10.445986, 22.648326], [6.64156, 9.646806, 20.586281], [0.968941, 0.604128, 1.100826], [7.94799, 12.003237, 24.779127], [2.325043, 2.952322, 1.110906], [1.192676, 4.96882, 24.779539], [3.677815, 5.2844, 1.128378], [2.544628, 7.316331, 24.796926], [5.021932, 7.62946, 1.111308], [3.894464, 9.648249, 24.786996], [5.022022, 2.947002, 1.117258], [3.897775, 4.966732, 24.78317], [6.380145, 5.287583, 1.105884], [5.250163, 7.31229, 24.778447], [7.723316, 7.634838, 1.099857], [6.609192, 9.655274, 24.793739], [2.315521, 7.647837, 5.363973], [7.730774, 9.218416, 3.212201], [2.380781, 3.016456, 5.353385], [0.993834, 2.159947, 3.208786], [3.700018, 5.255405, 5.321342], [2.321521, 4.519961, 3.237027], [4.997754, 7.578794, 5.299407], [3.649896, 6.852421, 3.19703], [4.971074, 2.943641, 5.350084], [3.664881, 2.164256, 3.243514], [6.413605, 5.293448, 5.280646], [5.039433, 4.501599, 3.231135], [7.703049, 7.686916, 5.266271], [6.373223, 6.853485, 3.234734], [1.279227, 4.870109, 16.085276], [6.541321, 7.015325, 18.248828], [3.754574, 3.845347, 16.08382], [2.206316, 3.643833, 18.237656], [7.609898, 9.876353, 16.123301], [6.052907, 9.611499, 18.18468], [3.362647, 6.549197, 16.079402], [1.774847, 6.336048, 18.238479], [5.929219, 5.533671, 16.088771], [4.438213, 5.391479, 18.304861], [3.005611, 9.211952, 16.118461], [0.195993, 1.866635, 18.22304], [5.499796, 8.161163, 16.113633], [3.972219, 8.093919, 18.325474], [1.265506, 4.845912, 11.846358], [6.474345, 6.975025, 13.980299], [3.770723, 3.847596, 11.853397], [2.219364, 3.621655, 13.988716], [7.631318, 9.86414, 11.845919], [6.083969, 9.638878, 13.993813], [3.384491, 6.525244, 11.835686], [1.833576, 6.304611, 13.986588], [5.884723, 5.521888, 11.850888], [4.35237, 5.300196, 14.018804], [1.639221, 2.165282, 11.833568], [0.104983, 1.946501, 13.9825], [5.505996, 8.191494, 11.839315], [3.961759, 7.980542, 14.001054], [1.271003, 4.808583, 7.680366], [6.470014, 6.960972, 9.72082], [3.746332, 3.825418, 7.586812], [2.235817, 3.592076, 9.74569], [7.684835, 9.835366, 7.632531], [4.735595, 2.637765, 9.756825], [3.38554, 6.553194, 7.611409], [1.847502, 6.285389, 9.715219], [5.830904, 5.534535, 7.669071], [4.322252, 5.277754, 9.743505], [1.588817, 2.09945, 7.594636], [0.085678, 1.94534, 9.715441], [5.560785, 8.226336, 7.666306], [3.962354, 7.975716, 9.71216]]}, "relaxed_by_dft_angstrom": {"symbols": ["Ru", "Ru", "Ru", "Ru", "Ru", "Ru", "Ru", "Ru", "Ru", "Ru", "Ru", "Ru", "Ru", "Ru", "Ru", "Ru", "Ru", "Ru", "Ru", "Ru", "Ru", "Ru", "Ru", "Ru", "Ru", "Ru", "Ru", "Ru", "Ru", "Ru", "Ru", "Ru", "Ru", "Ru", "Ru", "Ru", "Ru", "Ru", "Ru", "Ru", "Ru", "Ru", "Ru", "Ru", "Ru", "Ru", "Ru", "Ru", "Ru", "Ru", "Ru", "Sc", "Ru", "Ru", "Ru", "Ru", "Ru", "Ru", "Ru", "Ru", "Ru", "Ru", "Ru", "Ru", "Ru", "Ru", "Ru", "Ru", "Ru", "Ru", "Ru", "Ru", "Ru", "Ru", "Ru", "Ru", "Ru", "Ru", "Ru", "Ru", "Ru", "Ru", "Ru", "Ru"], "cell": [[6.75925, 2.341473, 0.0], [1.35185, 7.024419, 0.0], [0.225308, 2.809767, 25.827049]], "positions": [[1.197447, 3.396366, 22.663098], [6.587483, 5.023456, 20.565042], [2.527134, 5.76039, 22.683588], [1.182892, 4.942058, 20.502552], [3.891285, 8.068107, 22.69915], [2.558316, 7.299081, 20.516399], [5.263566, 10.390953, 22.683462], [3.923613, 9.616597, 20.572392], [5.2414, 5.744797, 22.662077], [3.79467, 4.872008, 20.674011], [6.604647, 8.070791, 22.665084], [5.254491, 7.289784, 20.568712], [7.974164, 10.429814, 22.646492], [6.64759, 9.617739, 20.591575], [0.972277, 0.601887, 1.107693], [7.949265, 11.991132, 24.782506], [2.325684, 2.94526, 1.115555], [1.193295, 4.958107, 24.771011], [3.680233, 5.277449, 1.11826], [2.547438, 7.303229, 24.791981], [5.023881, 7.619656, 1.097221], [3.89599, 9.63977, 24.780101], [5.023619, 2.938685, 1.109826], [3.89693, 4.960725, 24.789316], [6.386954, 5.276591, 1.105343], [5.251892, 7.303127, 24.784081], [7.729827, 7.628246, 1.098091], [6.613909, 9.64321, 24.800236], [2.332322, 7.640597, 5.351387], [7.736036, 9.204974, 3.210525], [2.382375, 2.998223, 5.33443], [0.991115, 2.154831, 3.206574], [3.69103, 5.247607, 5.341056], [2.327032, 4.520047, 3.236337], [5.008327, 7.599464, 5.295371], [3.664298, 6.844223, 3.195756], [4.981809, 2.956959, 5.35022], [3.670891, 2.157424, 3.240074], [6.418593, 5.266772, 5.287827], [5.034867, 4.497643, 3.239], [7.705319, 7.668087, 5.285366], [6.377556, 6.841855, 3.232941], [1.273871, 4.873731, 16.091102], [6.528874, 7.034098, 18.250488], [3.755525, 3.86408, 16.077804], [2.214423, 3.656366, 18.245806], [7.61219, 9.885132, 16.127022], [6.054779, 9.62441, 18.190805], [3.368602, 6.552835, 16.08247], [1.759336, 6.331896, 18.231734], [5.920834, 5.536777, 16.092629], [4.432118, 5.408268, 18.336324], [3.008533, 9.225201, 16.111575], [0.199576, 1.8835, 18.21595], [5.49736, 8.178377, 16.124074], [3.952141, 8.097126, 18.293451], [1.263497, 4.856251, 11.852025], [6.478442, 6.986799, 13.986274], [3.767951, 3.855378, 11.855784], [2.212148, 3.636653, 13.984848], [7.631774, 9.87026, 11.852154], [6.083348, 9.646818, 13.995649], [3.382302, 6.535124, 11.835631], [1.834852, 6.315879, 13.992814], [5.886696, 5.529462, 11.853862], [4.354355, 5.312351, 14.021217], [1.637419, 2.175322, 11.833793], [0.104807, 1.951041, 13.97908], [5.505573, 8.202407, 11.856497], [3.96497, 7.991047, 13.99614], [1.279052, 4.819456, 7.667598], [6.472532, 6.976856, 9.722594], [3.753487, 3.831195, 7.599412], [2.233417, 3.609984, 9.74277], [7.670115, 9.864609, 7.62876], [4.73228, 2.637532, 9.753086], [3.3591, 6.568166, 7.591099], [1.844015, 6.298381, 9.713014], [5.840637, 5.54329, 7.663749], [4.327684, 5.291994, 9.758615], [1.595951, 2.113086, 7.620176], [0.080328, 1.954538, 9.712076], [5.531621, 8.218405, 7.658621], [3.963082, 7.97947, 9.711791]]}}, {"cell": "Σ7(0001) twist boundary with one Sc", "site": "in place of one Ru, 0.1 Å from site 3, 13 neighbours at 2.48–3.28 Å and the next at 3.71", "energy_from_the_grain_eV": -0.7, "k_mesh": [5, 5, 1], "energy_eV": -491063.35733226925, "stress_GPa": [[-0.7427, 0.0251, -0.1983], [0.0251, -0.5427, 0.2878], [-0.1983, 0.2878, -1.9995]], "total_site_moment_bohr_magnetons": 0.0, "start_made_by": "relaxation in the learned potential PET-OMat", "start_angstrom": {"symbols": ["Ru", "Ru", "Ru", "Ru", "Ru", "Ru", "Ru", "Ru", "Ru", "Ru", "Ru", "Ru", "Ru", "Ru", "Ru", "Ru", "Ru", "Ru", "Ru", "Ru", "Ru", "Ru", "Ru", "Ru", "Ru", "Ru", "Ru", "Ru", "Ru", "Ru", "Ru", "Ru", "Ru", "Ru", "Ru", "Ru", "Ru", "Ru", "Ru", "Ru", "Ru", "Ru", "Ru", "Ru", "Ru", "Ru", "Ru", "Ru", "Ru", "Ru", "Ru", "Ru", "Ru", "Ru", "Ru", "Ru", "Ru", "Ru", "Ru", "Ru", "Ru", "Ru", "Ru", "Ru", "Ru", "Ru", "Ru", "Ru", "Ru", "Ru", "Sc", "Ru", "Ru", "Ru", "Ru", "Ru", "Ru", "Ru", "Ru", "Ru", "Ru", "Ru", "Ru", "Ru"], "cell": [[6.75925, 2.341473, 0.0], [1.35185, 7.024419, 0.0], [0.225308, 2.809767, 25.827049]], "positions": [[1.037, 3.207459, 22.631534], [6.415037, 4.776788, 20.585323], [2.396609, 5.549155, 22.630923], [1.091412, 4.74588, 20.514231], [3.758256, 7.884384, 22.677777], [2.422607, 7.138778, 20.572544], [5.096542, 10.207412, 22.635897], [3.735379, 9.481337, 20.553834], [5.079698, 5.55087, 22.670099], [3.695396, 4.705703, 20.540201], [6.445656, 7.863656, 22.662782], [5.096131, 7.080536, 20.520767], [7.805688, 10.228204, 22.639614], [6.471783, 9.398749, 20.589181], [0.816028, 0.401581, 1.085903], [7.793674, 11.794267, 24.762288], [2.17039, 2.743348, 1.083264], [1.047977, 4.765152, 24.762947], [3.52082, 5.085818, 1.095128], [2.394556, 7.109587, 24.770626], [4.864154, 7.428664, 1.085932], [3.738506, 9.450525, 24.753641], [4.86924, 2.74258, 1.10232], [3.743496, 4.758598, 24.75428], [6.228137, 5.072411, 1.089316], [5.096693, 7.103865, 24.764925], [7.569647, 7.425564, 1.07683], [6.44978, 9.444373, 24.771756], [2.163302, 7.41982, 5.351641], [7.577416, 9.015328, 3.198766], [2.230173, 2.819693, 5.312256], [0.841101, 1.954896, 3.231766], [3.522455, 5.11083, 5.2825], [2.176055, 4.315768, 3.197765], [4.880394, 7.40232, 5.309076], [3.511196, 6.658644, 3.171286], [4.877269, 2.745136, 5.369323], [3.522066, 1.962631, 3.213333], [6.228873, 5.035922, 5.288136], [4.868914, 4.300499, 3.199625], [7.472473, 7.449457, 5.182916], [6.198905, 6.625616, 3.182993], [1.411191, 5.053003, 16.119336], [6.578042, 7.190472, 18.244949], [3.911943, 4.080613, 16.127917], [2.377036, 3.853965, 18.272136], [7.78443, 10.076942, 16.149971], [6.218166, 9.903609, 18.204014], [3.532168, 6.731426, 16.162074], [1.962818, 6.49394, 18.220146], [6.061594, 5.735671, 16.159113], [4.546532, 5.579271, 18.24383], [3.168861, 9.423185, 16.126236], [0.296484, 2.143469, 18.20077], [5.653656, 8.415548, 16.153861], [4.125387, 8.154445, 18.284609], [1.420922, 5.052059, 11.8571], [6.620831, 7.180432, 14.026329], [3.934061, 4.051412, 11.876745], [2.378878, 3.835529, 14.021714], [7.783294, 10.081433, 11.889454], [6.241514, 9.857762, 14.029586], [3.544437, 6.726431, 11.876681], [1.991708, 6.503864, 14.023486], [6.036341, 5.727025, 11.885428], [4.504305, 5.50918, 14.03413], [1.79554, 2.371831, 11.883555], [0.259479, 2.163957, 14.020391], [5.655169, 8.404549, 11.885954], [4.112651, 8.176319, 14.046389], [1.510508, 5.055973, 7.539811], [6.609969, 7.18059, 9.78983], [3.978194, 4.008664, 7.624677], [2.395453, 3.792649, 9.777493], [7.753101, 10.152659, 7.630474], [4.909458, 2.806178, 9.785428], [3.621943, 6.755049, 7.596943], [1.990828, 6.528714, 9.797151], [5.990581, 5.744371, 7.67692], [4.466635, 5.484075, 9.73972], [1.764963, 2.243176, 7.660817], [0.240748, 2.174304, 9.753864], [5.648251, 8.400974, 7.625468], [4.122216, 8.164771, 9.762296]]}, "relaxed_by_dft_angstrom": {"symbols": ["Ru", "Ru", "Ru", "Ru", "Ru", "Ru", "Ru", "Ru", "Ru", "Ru", "Ru", "Ru", "Ru", "Ru", "Ru", "Ru", "Ru", "Ru", "Ru", "Ru", "Ru", "Ru", "Ru", "Ru", "Ru", "Ru", "Ru", "Ru", "Ru", "Ru", "Ru", "Ru", "Ru", "Ru", "Ru", "Ru", "Ru", "Ru", "Ru", "Ru", "Ru", "Ru", "Ru", "Ru", "Ru", "Ru", "Ru", "Ru", "Ru", "Ru", "Ru", "Ru", "Ru", "Ru", "Ru", "Ru", "Ru", "Ru", "Ru", "Ru", "Ru", "Ru", "Ru", "Ru", "Ru", "Ru", "Ru", "Ru", "Ru", "Ru", "Sc", "Ru", "Ru", "Ru", "Ru", "Ru", "Ru", "Ru", "Ru", "Ru", "Ru", "Ru", "Ru", "Ru"], "cell": [[6.75925, 2.341473, 0.0], [1.35185, 7.024419, 0.0], [0.225308, 2.809767, 25.827049]], "positions": [[1.029433, 3.208705, 22.632659], [6.411896, 4.776636, 20.582811], [2.393056, 5.549761, 22.633095], [1.097646, 4.744009, 20.516456], [3.754088, 7.88409, 22.67162], [2.4069, 7.141285, 20.580021], [5.088458, 10.212279, 22.637718], [3.728574, 9.475593, 20.533061], [5.076224, 5.550942, 22.668014], [3.693044, 4.714179, 20.545978], [6.442297, 7.865168, 22.665262], [5.095046, 7.084606, 20.520108], [7.795189, 10.229965, 22.642801], [6.461465, 9.402834, 20.590894], [0.805212, 0.397915, 1.08679], [7.785575, 11.794264, 24.764275], [2.157212, 2.741992, 1.084145], [1.040407, 4.765821, 24.763714], [3.508144, 5.082721, 1.092328], [2.389038, 7.109445, 24.775605], [4.854354, 7.425287, 1.08595], [3.731182, 9.451356, 24.753774], [4.857846, 2.739621, 1.101561], [3.735796, 4.75888, 24.760285], [6.216671, 5.066394, 1.085433], [5.089839, 7.104023, 24.767558], [7.558252, 7.423557, 1.078219], [6.440972, 9.443357, 24.773634], [2.159297, 7.417164, 5.350639], [7.567453, 9.008775, 3.202838], [2.200371, 2.791064, 5.300143], [0.82184, 1.947463, 3.225371], [3.506254, 5.101013, 5.297758], [2.155058, 4.314325, 3.211485], [4.862636, 7.401366, 5.304913], [3.499086, 6.649449, 3.173654], [4.865405, 2.753662, 5.370229], [3.512402, 1.958143, 3.210901], [6.21131, 5.017121, 5.285785], [4.847341, 4.298728, 3.199027], [7.434198, 7.449332, 5.206821], [6.191947, 6.615726, 3.185396], [1.415927, 5.048677, 16.106189], [6.574234, 7.187225, 18.253491], [3.919582, 4.077599, 16.127719], [2.383276, 3.855093, 18.272996], [7.79528, 10.078227, 16.151462], [6.227104, 9.898731, 18.205139], [3.542305, 6.728494, 16.160508], [1.976054, 6.484898, 18.217005], [6.067891, 5.732361, 16.160066], [4.549314, 5.569982, 18.258466], [3.174146, 9.424383, 16.128933], [0.30319, 2.141559, 18.209367], [5.660822, 8.416654, 16.159429], [4.132945, 8.152561, 18.259129], [1.430156, 5.055702, 11.852165], [6.629703, 7.181719, 14.025368], [3.945856, 4.054031, 11.876211], [2.388535, 3.835966, 14.018025], [7.796537, 10.084426, 11.888095], [6.250484, 9.858659, 14.020692], [3.55817, 6.730563, 11.877127], [2.000954, 6.506915, 14.027205], [6.049698, 5.729193, 11.882937], [4.51535, 5.50936, 14.022159], [1.802582, 2.374457, 11.889734], [0.266031, 2.165435, 14.014414], [5.666683, 8.413411, 11.887389], [4.123659, 8.178208, 14.04191], [1.538338, 5.051286, 7.534612], [6.634611, 7.18889, 9.791723], [3.997919, 4.023534, 7.624727], [2.405002, 3.807435, 9.781957], [7.753941, 10.158803, 7.63455], [4.916071, 2.811921, 9.778719], [3.627915, 6.775437, 7.591855], [2.003102, 6.528599, 9.793644], [6.010461, 5.743435, 7.667996], [4.485477, 5.493342, 9.739495], [1.784706, 2.260334, 7.676499], [0.252594, 2.178994, 9.745839], [5.659291, 8.398792, 7.621244], [4.136862, 8.167989, 9.767122]]}}, {"cell": "Σ7(0001) twist boundary with one Sc", "site": "in place of one Ru, with the grains slid, 13 neighbours at 2.49–3.35 Å and the next at 3.75", "energy_from_the_grain_eV": -0.697, "k_mesh": [5, 5, 1], "energy_eV": -491063.3538569916, "stress_GPa": [[-0.635, -0.0976, 0.0678], [-0.0976, -0.6839, -0.0564], [0.0678, -0.0564, -2.0313]], "total_site_moment_bohr_magnetons": 0.0, "start_made_by": "relaxation in the learned potential PET-OMat", "start_angstrom": {"symbols": ["Ru", "Ru", "Ru", "Ru", "Ru", "Ru", "Ru", "Ru", "Ru", "Ru", "Ru", "Ru", "Ru", "Ru", "Ru", "Ru", "Ru", "Ru", "Ru", "Ru", "Ru", "Ru", "Ru", "Ru", "Ru", "Ru", "Ru", "Ru", "Ru", "Ru", "Ru", "Ru", "Ru", "Ru", "Ru", "Ru", "Ru", "Ru", "Ru", "Ru", "Ru", "Ru", "Ru", "Ru", "Ru", "Ru", "Ru", "Ru", "Ru", "Ru", "Ru", "Ru", "Ru", "Ru", "Ru", "Ru", "Ru", "Ru", "Ru", "Ru", "Ru", "Ru", "Ru", "Ru", "Ru", "Ru", "Ru", "Ru", "Ru", "Ru", "Ru", "Ru", "Ru", "Ru", "Ru", "Ru", "Ru", "Ru", "Ru", "Ru", "Ru", "Ru", "Sc", "Ru"], "cell": [[6.75925, 2.341473, 0.0], [1.35185, 7.024419, 0.0], [0.225308, 2.809767, 25.827049]], "positions": [[1.258619, 3.472669, 22.636113], [6.638274, 5.131392, 20.557409], [2.572733, 5.827287, 22.651427], [1.212134, 4.990127, 20.485001], [3.927413, 8.151713, 22.683485], [2.578353, 7.362351, 20.518939], [5.305083, 10.478572, 22.639188], [3.992745, 9.687419, 20.574921], [5.286203, 5.825478, 22.644514], [3.899115, 5.01555, 20.601277], [6.654327, 8.163841, 22.637267], [5.298751, 7.367926, 20.56593], [8.022745, 10.516693, 22.654205], [6.706247, 9.719734, 20.568187], [1.010731, 0.676332, 1.080039], [7.994544, 12.077033, 24.757099], [2.367223, 3.021329, 1.092319], [1.242008, 5.039014, 24.755798], [3.721566, 5.348904, 1.10834], [2.593164, 7.381827, 24.776236], [5.068386, 7.701447, 1.087911], [3.94481, 9.721569, 24.766388], [5.067899, 3.020159, 1.090374], [3.942273, 5.03655, 24.761222], [6.427854, 5.357494, 1.082073], [5.296871, 7.383345, 24.752113], [7.772068, 7.705887, 1.075997], [6.651365, 9.726208, 24.770043], [2.353206, 7.698679, 5.364878], [7.775276, 9.288641, 3.192552], [2.422403, 3.043328, 5.367297], [1.031623, 2.229578, 3.196745], [3.737214, 5.313039, 5.31257], [2.360252, 4.580076, 3.226815], [5.001357, 7.611243, 5.19313], [3.678211, 6.915658, 3.153946], [5.021913, 3.046316, 5.301442], [3.707676, 2.250305, 3.213974], [6.463687, 5.404167, 5.278058], [5.090156, 4.579957, 3.210035], [7.743814, 7.768911, 5.272346], [6.439575, 6.927814, 3.198891], [1.207075, 4.800338, 16.114877], [6.457089, 6.868959, 18.271069], [3.719481, 3.787558, 16.147351], [2.169418, 3.590106, 18.213482], [7.567339, 9.784555, 16.151545], [5.954553, 9.573908, 18.225596], [3.337936, 6.472024, 16.148512], [1.815248, 6.277301, 18.244548], [5.877287, 5.455664, 16.143877], [4.326332, 5.271171, 18.157168], [2.951653, 9.132782, 16.158357], [0.07478, 1.81501, 18.246157], [5.467852, 8.108387, 16.137829], [3.917093, 7.934212, 18.318255], [1.228263, 4.772488, 11.88046], [6.423129, 6.898248, 14.014333], [3.725244, 3.781604, 11.88832], [2.18066, 3.550166, 14.034357], [7.594397, 9.785632, 11.886265], [6.0346, 9.571858, 14.029168], [3.329132, 6.451526, 11.876602], [1.794376, 6.228643, 14.022077], [5.842757, 5.444697, 11.894035], [4.307813, 5.231008, 14.02804], [1.595438, 2.100792, 11.882489], [0.057594, 1.874265, 14.032426], [5.463532, 8.120033, 11.850055], [3.917055, 7.904252, 14.044854], [1.274481, 4.728491, 7.664733], [6.44068, 6.865616, 9.780155], [3.700628, 3.862963, 7.595496], [2.210573, 3.514586, 9.776143], [7.702093, 9.821913, 7.625324], [4.695788, 2.576611, 9.809245], [3.316081, 6.47064, 7.629629], [1.782827, 6.205784, 9.71965], [5.812473, 5.391451, 7.697886], [4.285336, 5.234353, 9.776525], [1.50791, 2.095565, 7.59547], [0.050496, 1.870396, 9.764231], [5.540895, 8.235394, 7.544907], [3.894141, 7.904705, 9.782832]]}, "relaxed_by_dft_angstrom": {"symbols": ["Ru", "Ru", "Ru", "Ru", "Ru", "Ru", "Ru", "Ru", "Ru", "Ru", "Ru", "Ru", "Ru", "Ru", "Ru", "Ru", "Ru", "Ru", "Ru", "Ru", "Ru", "Ru", "Ru", "Ru", "Ru", "Ru", "Ru", "Ru", "Ru", "Ru", "Ru", "Ru", "Ru", "Ru", "Ru", "Ru", "Ru", "Ru", "Ru", "Ru", "Ru", "Ru", "Ru", "Ru", "Ru", "Ru", "Ru", "Ru", "Ru", "Ru", "Ru", "Ru", "Ru", "Ru", "Ru", "Ru", "Ru", "Ru", "Ru", "Ru", "Ru", "Ru", "Ru", "Ru", "Ru", "Ru", "Ru", "Ru", "Ru", "Ru", "Ru", "Ru", "Ru", "Ru", "Ru", "Ru", "Ru", "Ru", "Ru", "Ru", "Ru", "Ru", "Sc", "Ru"], "cell": [[6.75925, 2.341473, 0.0], [1.35185, 7.024419, 0.0], [0.225308, 2.809767, 25.827049]], "positions": [[1.231059, 3.467057, 22.639653], [6.614261, 5.111614, 20.556247], [2.56449, 5.820697, 22.652469], [1.203068, 5.003113, 20.49968], [3.924978, 8.148108, 22.682018], [2.561283, 7.385276, 20.534013], [5.284433, 10.479143, 22.63945], [3.946372, 9.683916, 20.554898], [5.263464, 5.818059, 22.639866], [3.873803, 5.005483, 20.591141], [6.639409, 8.149595, 22.632026], [5.288102, 7.359518, 20.54803], [7.998035, 10.508775, 22.652561], [6.68604, 9.703998, 20.577882], [0.9935, 0.66533, 1.083939], [7.981413, 12.064417, 24.762077], [2.35235, 3.005763, 1.098177], [1.225122, 5.028359, 24.750765], [3.705138, 5.331542, 1.094904], [2.5788, 7.370176, 24.765585], [5.052318, 7.68268, 1.073151], [3.92928, 9.712817, 24.758856], [5.053329, 2.999321, 1.089561], [3.924435, 5.031631, 24.770664], [6.416863, 5.338984, 1.081438], [5.283284, 7.375988, 24.759387], [7.759429, 7.689416, 1.082709], [6.641414, 9.715481, 24.776594], [2.350552, 7.675323, 5.347254], [7.763542, 9.258078, 3.196676], [2.405442, 3.014377, 5.340403], [1.015414, 2.208868, 3.195388], [3.704338, 5.288268, 5.319822], [2.344942, 4.567512, 3.219104], [4.990081, 7.594452, 5.197051], [3.679317, 6.896331, 3.152569], [5.021968, 3.033717, 5.320728], [3.699462, 2.223226, 3.218606], [6.431008, 5.340488, 5.276935], [5.059901, 4.555917, 3.206722], [7.721724, 7.724296, 5.301192], [6.418454, 6.900396, 3.201571], [1.224871, 4.796389, 16.112346], [6.464961, 6.888071, 18.263737], [3.735966, 3.802044, 16.14929], [2.199813, 3.596002, 18.225864], [7.592391, 9.79354, 16.154089], [5.98977, 9.574517, 18.214121], [3.357178, 6.474438, 16.154391], [1.815098, 6.265113, 18.23965], [5.888217, 5.459114, 16.147739], [4.358766, 5.278473, 18.207741], [2.973974, 9.145109, 16.159928], [0.113255, 1.821165, 18.23331], [5.479049, 8.121232, 16.128139], [3.9177, 7.926602, 18.298246], [1.23933, 4.786685, 11.874747], [6.442917, 6.909921, 14.022915], [3.739334, 3.80124, 11.889403], [2.192935, 3.564861, 14.02091], [7.613949, 9.8051, 11.889947], [6.049094, 9.584692, 14.027753], [3.345652, 6.467145, 11.875169], [1.810417, 6.239104, 14.022324], [5.852652, 5.458097, 11.901411], [4.321627, 5.245623, 14.021489], [1.608031, 2.121372, 11.879625], [0.073218, 1.88401, 14.03099], [5.476548, 8.136866, 11.854666], [3.931295, 7.914633, 14.038997], [1.304991, 4.758733, 7.662792], [6.455812, 6.899704, 9.790106], [3.725785, 3.889507, 7.605984], [2.225694, 3.543635, 9.772253], [7.704647, 9.867946, 7.630876], [4.707926, 2.585843, 9.806181], [3.313992, 6.485479, 7.605111], [1.797625, 6.234036, 9.729037], [5.851352, 5.435687, 7.697277], [4.306419, 5.258312, 9.767343], [1.532392, 2.114511, 7.627347], [0.059013, 1.895056, 9.767236], [5.536533, 8.24403, 7.53544], [3.919589, 7.920073, 9.78314]]}}], "run_times": ["r²SCAN lattice constants in the DFT code (2 atoms): 54 s on 16 vCPUs (Intel Xeon).", "r²SCAN equation of state in the DFT code (2 atoms): 19 s on 16 vCPUs (AMD EPYC).", "vibrations with the learned potential PET-OMat (96 atoms): 56 s on 16 vCPUs (AMD EPYC).", "search for sites, and vibrations, with the learned potential PET-OMat, 4 runs (80 to 96 atoms): 91 to 197 s each on 16 vCPUs (AMD EPYC).", "r²SCAN relaxation, 14 runs (80 to 96 atoms): 39 to 895 s each on 16 vCPUs (AMD EPYC, Intel Xeon).", "search for the boundary's structure with the learned potential PET-OMat, 3 runs (80 to 88 atoms): 65 to 67 s each on 16 vCPUs (AMD EPYC)."]}